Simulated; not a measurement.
{"material": "Y in Ru at 700 K", "family": "solutes at the grain boundaries of liners, plugs and other chip metals", "design": {"metal": "Ru", "solute": "Y", "kelvin": 700}, "subject": "A solute's segregation to high-angle grain boundaries of a metal", "method": "The DFT code: r²SCAN with PAW at 420 eV and Gaussian smearing of 0.2 eV, extrapolated to none, with spin where the host is Co, and a starting spin on solutes that may keep one. One solute lies in a crystal of 96 to 128 atoms, or at one of three high-angle boundaries in a periodic bicrystal of 80 to 112. The learned potential PET-OMat (or PET-MAD, for Ti, and for O and F in Co, Mo and W) picks up to four sites at each, and DFT relaxes them. The boundaries' widths, the harmonic vibrations and the thermal expansion come from such a potential. White and Coghlan's isotherm combines the sites. Each energy is corrected, from DFT's stress, for the strain that the cell would release if the grain could swell or the boundary widen. The boundary's stiffness is the potential's.", "check_against_measurements": {"summary": "No usable free energy of one solute was found measured in any of these metals, so the checks are on others. On fourteen pairs in Cu, Ni, Al, Pt and Nb, the change between two solutes was 0.28 eV off, against 0.46 for predicting no change, and on ten in Fe it was 0.55 against 0.35, mostly since P and S were 1.1 and 0.7 eV too strong, with nearly every large change in the right direction. The measured values were about 0.6 of ours, so the error grows with the strength. Four pairs in hcp metals were checked, which is too few for a verdict. Ca and Y in Mg (−0.37 and −0.25 eV) were near the −0.32 and −0.27 that we derived from single boundaries' profiles (Mouhib 2024, whose own value from the peak is about −0.16, and Robson 2016). Co and Cr in Zr were too strong by 1.2 and 0.5 eV, against tracer diffusion's −0.07 and 0 (Corvalán Moya 2007), and the cause is unchecked. In an as-grown Ru film, which needn't be at equilibrium, one impurity that segregates in our calculation wasn't enriched at the boundaries (Wang and co-workers). Nothing checks the deepest site or the added volume, and the clean boundaries' energies, which the reports print, failed a check against hot metals, by threefold in W and Mo.", "properties": {"free energy of segregation to the boundaries": {"bar": "unchecked", "least_change_taken_as_resolved": "0.7 eV"}}, "failed": {"a clean boundary's energy": "an error in a change of 0.60 in the logarithm, against a bar of 0.30 and 0.50 for predicting no change"}}, "limits": "Three ordered boundaries stand for a polycrystal's. The sites fill independently, so solutes neither attract nor repel one another, beyond their own images 5 to 10 Å away. Whether the solute would dissolve or precipitate isn't tested. A site is set aside if the boundary rebuilds around it and stays so without the solute. In the small cell one grain can slide about 1 Å towards a solute. Such sites are kept, and their number is rough. A solute with no preference comes out near −0.05 eV, since the sites that are counted can make several monolayers. The boundaries in Ti, hcp Co and Au include twins or other boundaries of low energy, since some that are more general rebuild in the potential. r²SCAN in the DFT code gives hcp Co a fault of −75 mJ/m², against a measured 27 (Korner 1983), and magnetises Pd, which is held nonmagnetic here. The causes are unchecked. A solute with spin starts from one state in each cell, and no lower one is sought. In test cells of non-magnetic metals, of which only Cu's had a grain boundary, other starts lowered none by more than 0.13 eV, except Co in Au (0.7 eV). At the twist boundaries of Ti and hcp Co, the k-mesh lacks some of the cell's symmetry along its long axis, which the DFT code may warn of. The effect wasn't measured.", "values": [{"property": "volume that one dissolved atom adds", "value": 9.905, "unit": "Å³"}, {"property": "free energy of segregation to the boundaries", "value": -0.913, "unit": "eV"}, {"property": "segregation energy at the deepest site that was calculated", "value": -1.715, "unit": "eV"}], "free_energy_of_segregation_eV_by_kelvin": {"400": -0.922, "500": -0.912, "600": -0.91, "700": -0.913, "800": -0.919, "900": -0.925}, "report": "Ru is hcp here, with a = 2.704 Å, c = 4.262 Å and a bulk modulus of 339 GPa.\nIn the grain, Y (in place of one Ru, 12 neighbours at 2.75–2.79 Å and the next at 3.77) changes the volume by +9.91 Å³, or +73% of one Ru atom's. The learned potential PET-OMat relaxed that cell, and r²SCAN relaxed it further.\nThe energy to move one Y from the grain to each site, without vibrations, so that a negative one attracts it. The learned potential PET-OMat picked and first relaxed these sites, and r²SCAN in the DFT code relaxed them further wherever its forces asked for that. A site's number names a place in that clean boundary, and is the same for every solute in this metal. Its count can take in other sites that are nearly alike.\n  Σ7(21-30) tilt, clean 1.90 J/m² at 0 K:\n    -1.72 eV, counted as 6.6 sites/nm² (in place of one Ru, 0.4 Å from site 2, 10 neighbours at 2.66–3.02 Å and the next at 3.23)\n  (11-22) twin, clean 0.77 J/m² at 0 K:\n    -0.66 eV, counted as 8.5 sites/nm² (in place of one Ru, 0.1 Å from site 3, with like sites only 2.65 Å apart, 12 neighbours at 2.72–2.84 Å and the next at 3.67)\n    -0.37 eV, counted as 16.9 sites/nm² (in place of one Ru, 0.1 Å from site 1, with like sites only 2.50 Å apart, 11 neighbours at 2.58–2.86 Å and the next at 3.53)\n    -0.10 eV, counted as 16.9 sites/nm² (in place of one Ru, 0.0 Å from site 2, with like sites only 2.65 Å apart, 12 neighbours at 2.72–2.85 Å and the next at 3.68)\n  Σ7(0001) twist, clean 1.19 J/m² at 0 K:\n    -1.17 eV, counted as 4.5 sites/nm² (in place of one Ru, 0.2 Å from site 2, 10 neighbours at 2.48–2.87 Å and the next at 3.24)\n    -0.99 eV, counted as 2.3 sites/nm² (in place of one Ru, 0.2 Å from site 11, 13 neighbours at 2.70–3.31 Å and the next at 3.82)\n    Sites set aside, since the metal stayed rebuilt in the potential once the solute was gone: 2.\nTo the three boundaries together, at 700 K and a quarter of a monolayer, the free energy of segregation is -0.91 eV. It would be -0.93 without the vibrations and thermal expansion, which are the learned potential's, on the structures that it relaxed.", "cells": [{"cell": "clean grain", "k_mesh": [5, 5, 5], "energy_eV": -565507.420461315, "stress_GPa": [[-0.1759, 0.0, -0.0], [0.0, -0.1759, -0.0], [-0.0, -0.0, -0.1115]], "total_site_moment_bohr_magnetons": 0.0, "start_made_by": "the ideal lattice", "start_angstrom": {"symbols": ["Ru", "Ru", "Ru", "Ru", "Ru", "Ru", "Ru", "Ru", "Ru", "Ru", "Ru", "Ru", "Ru", "Ru", "Ru", "Ru", "Ru", "Ru", "Ru", "Ru", "Ru", "Ru", "Ru", "Ru", "Ru", "Ru", "Ru", "Ru", "Ru", "Ru", "Ru", "Ru", "Ru", "Ru", "Ru", "Ru", "Ru", "Ru", "Ru", "Ru", "Ru", "Ru", "Ru", "Ru", "Ru", "Ru", "Ru", "Ru", "Ru", "Ru", "Ru", "Ru", "Ru", "Ru", "Ru", "Ru", "Ru", "Ru", "Ru", "Ru", "Ru", "Ru", "Ru", "Ru", "Ru", "Ru", "Ru", "Ru", "Ru", "Ru", "Ru", "Ru", "Ru", "Ru", "Ru", "Ru", "Ru", "Ru", "Ru", "Ru", "Ru", "Ru", "Ru", "Ru", "Ru", "Ru", "Ru", "Ru", "Ru", "Ru", "Ru", "Ru", "Ru", "Ru", "Ru", "Ru"], "cell": [[10.8148, 0.0, 0.0], [-5.4074, 9.365892, 0.0], [0.0, 0.0, 12.7848]], "positions": [[0.0, 0.0, 0.0], [0.0, 1.560982, 2.1308], [0.0, 0.0, 4.2616], [0.0, 1.560982, 6.3924], [0.0, 0.0, 8.5232], [0.0, 1.560982, 10.654], [-1.35185, 2.341473, 0.0], [-1.35185, 3.902455, 2.1308], [-1.35185, 2.341473, 4.2616], [-1.35185, 3.902455, 6.3924], [-1.35185, 2.341473, 8.5232], [-1.35185, 3.902455, 10.654], [-2.7037, 4.682946, 0.0], [-2.7037, 6.243928, 2.1308], [-2.7037, 4.682946, 4.2616], [-2.7037, 6.243928, 6.3924], [-2.7037, 4.682946, 8.5232], [-2.7037, 6.243928, 10.654], [-4.05555, 7.024419, 0.0], [-4.05555, 8.585401, 2.1308], [-4.05555, 7.024419, 4.2616], [-4.05555, 8.585401, 6.3924], [-4.05555, 7.024419, 8.5232], [-4.05555, 8.585401, 10.654], [2.7037, 0.0, 0.0], [2.7037, 1.560982, 2.1308], [2.7037, 0.0, 4.2616], [2.7037, 1.560982, 6.3924], [2.7037, 0.0, 8.5232], [2.7037, 1.560982, 10.654], [1.35185, 2.341473, 0.0], [1.35185, 3.902455, 2.1308], [1.35185, 2.341473, 4.2616], [1.35185, 3.902455, 6.3924], [1.35185, 2.341473, 8.5232], [1.35185, 3.902455, 10.654], [0.0, 4.682946, 0.0], [0.0, 6.243928, 2.1308], [0.0, 4.682946, 4.2616], [0.0, 6.243928, 6.3924], [0.0, 4.682946, 8.5232], [0.0, 6.243928, 10.654], [-1.35185, 7.024419, 0.0], [-1.35185, 8.585401, 2.1308], [-1.35185, 7.024419, 4.2616], [-1.35185, 8.585401, 6.3924], [-1.35185, 7.024419, 8.5232], [-1.35185, 8.585401, 10.654], [5.4074, 0.0, 0.0], [5.4074, 1.560982, 2.1308], [5.4074, 0.0, 4.2616], [5.4074, 1.560982, 6.3924], [5.4074, 0.0, 8.5232], [5.4074, 1.560982, 10.654], [4.05555, 2.341473, 0.0], [4.05555, 3.902455, 2.1308], [4.05555, 2.341473, 4.2616], [4.05555, 3.902455, 6.3924], [4.05555, 2.341473, 8.5232], [4.05555, 3.902455, 10.654], [2.7037, 4.682946, 0.0], [2.7037, 6.243928, 2.1308], [2.7037, 4.682946, 4.2616], [2.7037, 6.243928, 6.3924], [2.7037, 4.682946, 8.5232], [2.7037, 6.243928, 10.654], [1.35185, 7.024419, 0.0], [1.35185, 8.585401, 2.1308], [1.35185, 7.024419, 4.2616], [1.35185, 8.585401, 6.3924], [1.35185, 7.024419, 8.5232], [1.35185, 8.585401, 10.654], [8.1111, 0.0, 0.0], [8.1111, 1.560982, 2.1308], [8.1111, 0.0, 4.2616], [8.1111, 1.560982, 6.3924], [8.1111, 0.0, 8.5232], [8.1111, 1.560982, 10.654], [6.75925, 2.341473, 0.0], [6.75925, 3.902455, 2.1308], [6.75925, 2.341473, 4.2616], [6.75925, 3.902455, 6.3924], [6.75925, 2.341473, 8.5232], [6.75925, 3.902455, 10.654], [5.4074, 4.682946, 0.0], [5.4074, 6.243928, 2.1308], [5.4074, 4.682946, 4.2616], [5.4074, 6.243928, 6.3924], [5.4074, 4.682946, 8.5232], [5.4074, 6.243928, 10.654], [4.05555, 7.024419, 0.0], [4.05555, 8.585401, 2.1308], [4.05555, 7.024419, 4.2616], [4.05555, 8.585401, 6.3924], [4.05555, 7.024419, 8.5232], [4.05555, 8.585401, 10.654]]}, "relaxed_by_dft_angstrom": {"symbols": ["Ru", "Ru", "Ru", "Ru", "Ru", "Ru", "Ru", "Ru", "Ru", "Ru", "Ru", "Ru", "Ru", "Ru", "Ru", "Ru", "Ru", "Ru", "Ru", "Ru", "Ru", "Ru", "Ru", "Ru", "Ru", "Ru", "Ru", "Ru", "Ru", "Ru", "Ru", "Ru", "Ru", "Ru", "Ru", "Ru", "Ru", "Ru", "Ru", "Ru", "Ru", "Ru", "Ru", "Ru", "Ru", "Ru", "Ru", "Ru", "Ru", "Ru", "Ru", "Ru", "Ru", "Ru", "Ru", "Ru", "Ru", "Ru", "Ru", "Ru", "Ru", "Ru", "Ru", "Ru", "Ru", "Ru", "Ru", "Ru", "Ru", "Ru", "Ru", "Ru", "Ru", "Ru", "Ru", "Ru", "Ru", "Ru", "Ru", "Ru", "Ru", "Ru", "Ru", "Ru", "Ru", "Ru", "Ru", "Ru", "Ru", "Ru", "Ru", "Ru", "Ru", "Ru", "Ru", "Ru"], "cell": [[10.8148, 0.0, 0.0], [-5.4074, 9.365892, 0.0], [0.0, 0.0, 12.7848]], "positions": [[-0.0, -0.0, -0.0], [0.0, 1.560982, 2.1308], [-0.0, -0.0, 4.2616], [0.0, 1.560982, 6.3924], [-0.0, -0.0, 8.5232], [0.0, 1.560982, 10.654], [-1.35185, 2.341473, -0.0], [-1.35185, 3.902455, 2.1308], [-1.35185, 2.341473, 4.2616], [-1.35185, 3.902455, 6.3924], [-1.35185, 2.341473, 8.5232], [-1.35185, 3.902455, 10.654], [-2.7037, 4.682946, -0.0], [-2.7037, 6.243928, 2.1308], [-2.7037, 4.682946, 4.2616], [-2.7037, 6.243928, 6.3924], [-2.7037, 4.682946, 8.5232], [-2.7037, 6.243928, 10.654], [-4.05555, 7.024419, -0.0], [-4.05555, 8.585401, 2.1308], [-4.05555, 7.024419, 4.2616], [-4.05555, 8.585401, 6.3924], [-4.05555, 7.024419, 8.5232], [-4.05555, 8.585401, 10.654], [2.7037, -0.0, -0.0], [2.7037, 1.560982, 2.1308], [2.7037, -0.0, 4.2616], [2.7037, 1.560982, 6.3924], [2.7037, -0.0, 8.5232], [2.7037, 1.560982, 10.654], [1.35185, 2.341473, -0.0], [1.35185, 3.902455, 2.1308], [1.35185, 2.341473, 4.2616], [1.35185, 3.902455, 6.3924], [1.35185, 2.341473, 8.5232], [1.35185, 3.902455, 10.654], [-0.0, 4.682946, -0.0], [0.0, 6.243928, 2.1308], [-0.0, 4.682946, 4.2616], [0.0, 6.243928, 6.3924], [-0.0, 4.682946, 8.5232], [0.0, 6.243928, 10.654], [-1.35185, 7.024419, -0.0], [-1.35185, 8.585401, 2.1308], [-1.35185, 7.024419, 4.2616], [-1.35185, 8.585401, 6.3924], [-1.35185, 7.024419, 8.5232], [-1.35185, 8.585401, 10.654], [5.4074, -0.0, -0.0], [5.4074, 1.560982, 2.1308], [5.4074, -0.0, 4.2616], [5.4074, 1.560982, 6.3924], [5.4074, -0.0, 8.5232], [5.4074, 1.560982, 10.654], [4.05555, 2.341473, -0.0], [4.05555, 3.902455, 2.1308], [4.05555, 2.341473, 4.2616], [4.05555, 3.902455, 6.3924], [4.05555, 2.341473, 8.5232], [4.05555, 3.902455, 10.654], [2.7037, 4.682946, -0.0], [2.7037, 6.243928, 2.1308], [2.7037, 4.682946, 4.2616], [2.7037, 6.243928, 6.3924], [2.7037, 4.682946, 8.5232], [2.7037, 6.243928, 10.654], [1.35185, 7.024419, -0.0], [1.35185, 8.585401, 2.1308], [1.35185, 7.024419, 4.2616], [1.35185, 8.585401, 6.3924], [1.35185, 7.024419, 8.5232], [1.35185, 8.585401, 10.654], [8.1111, -0.0, -0.0], [8.1111, 1.560982, 2.1308], [8.1111, -0.0, 4.2616], [8.1111, 1.560982, 6.3924], [8.1111, -0.0, 8.5232], [8.1111, 1.560982, 10.654], [6.75925, 2.341473, -0.0], [6.75925, 3.902455, 2.1308], [6.75925, 2.341473, 4.2616], [6.75925, 3.902455, 6.3924], [6.75925, 2.341473, 8.5232], [6.75925, 3.902455, 10.654], [5.4074, 4.682946, -0.0], [5.4074, 6.243928, 2.1308], [5.4074, 4.682946, 4.2616], [5.4074, 6.243928, 6.3924], [5.4074, 4.682946, 8.5232], [5.4074, 6.243928, 10.654], [4.05555, 7.024419, -0.0], [4.05555, 8.585401, 2.1308], [4.05555, 7.024419, 4.2616], [4.05555, 8.585401, 6.3924], [4.05555, 7.024419, 8.5232], [4.05555, 8.585401, 10.654]]}}, {"cell": "grain with one Y", "site": "in place of one Ru, 12 neighbours at 2.75–2.79 Å and the next at 3.77", "energy_from_the_grain_eV": 0.0, "k_mesh": [5, 5, 5], "energy_eV": -563475.083632072, "stress_GPa": [[-2.5109, -0.0, -0.0], [-0.0, -2.5109, -0.0], [-0.0, -0.0, -3.2183]], "total_site_moment_bohr_magnetons": 0.0, "start_made_by": "relaxation in the learned potential PET-OMat", "start_angstrom": {"symbols": ["Y", "Ru", "Ru", "Ru", "Ru", "Ru", "Ru", "Ru", "Ru", "Ru", "Ru", "Ru", "Ru", "Ru", "Ru", "Ru", "Ru", "Ru", "Ru", "Ru", "Ru", "Ru", "Ru", "Ru", "Ru", "Ru", "Ru", "Ru", "Ru", "Ru", "Ru", "Ru", "Ru", "Ru", "Ru", "Ru", "Ru", "Ru", "Ru", "Ru", "Ru", "Ru", "Ru", "Ru", "Ru", "Ru", "Ru", "Ru", "Ru", "Ru", "Ru", "Ru", "Ru", "Ru", "Ru", "Ru", "Ru", "Ru", "Ru", "Ru", "Ru", "Ru", "Ru", "Ru", "Ru", "Ru", "Ru", "Ru", "Ru", "Ru", "Ru", "Ru", "Ru", "Ru", "Ru", "Ru", "Ru", "Ru", "Ru", "Ru", "Ru", "Ru", "Ru", "Ru", "Ru", "Ru", "Ru", "Ru", "Ru", "Ru", "Ru", "Ru", "Ru", "Ru", "Ru", "Ru"], "cell": [[10.8148, 0.0, 0.0], [-5.4074, 9.365892, 0.0], [0.0, 0.0, 12.7848]], "positions": [[0.000944, 0.003896, 0.004883], [0.000944, 1.621357, 2.222431], [0.000944, 0.003896, 4.259877], [0.000944, 1.561375, 6.397283], [0.000944, 0.003896, 8.534689], [0.000944, 1.621357, 10.572135], [-1.39951, 2.417103, 0.004883], [-1.353677, 3.911745, 2.153083], [-1.36509, 2.352362, 4.289311], [-1.351156, 3.912845, 6.397283], [-1.36509, 2.352362, 8.505255], [-1.353677, 3.911745, 10.641483], [-2.692662, 4.69267, 0.004883], [-2.69947, 6.242728, 2.153083], [-2.705076, 4.685503, 4.271858], [-2.697258, 6.244361, 6.397283], [-2.705076, 4.685503, 8.522709], [-2.69947, 6.242728, 10.641483], [-4.016785, 6.950356, 0.004883], [-4.005694, 8.561058, 2.222431], [-4.055642, 7.012535, 4.289311], [-4.05764, 8.591049, 6.397283], [-4.055642, 7.012535, 8.505255], [-4.005694, 8.561058, 10.572135], [2.791069, 0.010122, 0.004883], [2.694801, 1.559195, 2.133022], [2.717792, 0.012683, 4.289311], [2.707819, 1.566711, 6.397283], [2.717792, 0.012683, 8.505255], [2.694801, 1.559195, 10.661545], [1.401398, 2.417103, 0.004883], [1.355565, 3.911745, 2.153083], [1.366978, 2.352362, 4.289311], [1.353044, 3.912845, 6.397283], [1.366978, 2.352362, 8.505255], [1.355565, 3.911745, 10.641483], [0.000944, 4.678689, 0.004883], [0.000944, 6.247824, 2.13599], [0.000944, 4.691555, 4.270089], [0.000944, 6.247824, 6.397283], [0.000944, 4.691555, 8.524477], [0.000944, 6.247824, 10.658576], [-1.357967, 7.032392, 0.004883], [-1.34485, 8.589, 2.153083], [-1.346824, 7.025959, 4.270089], [-1.345158, 8.586267, 6.397283], [-1.346824, 7.025959, 8.524477], [-1.34485, 8.589, 10.641483], [5.408344, -0.007759, 0.004883], [5.408344, 1.564786, 2.138671], [5.408344, 0.006575, 4.271858], [5.408344, 1.569011, 6.397283], [5.408344, 0.006575, 8.522709], [5.408344, 1.564786, 10.655895], [4.05595, 2.345055, 0.004883], [4.056414, 3.906397, 2.138671], [4.055428, 2.344754, 4.265014], [4.060073, 3.904285, 6.397283], [4.055428, 2.344754, 8.529553], [4.056414, 3.906397, 10.655895], [2.69455, 4.69267, 0.004883], [2.701359, 6.242728, 2.153083], [2.706964, 4.685503, 4.271858], [2.699146, 6.244361, 6.397283], [2.706964, 4.685503, 8.522709], [2.701359, 6.242728, 10.641483], [1.359855, 7.032392, 0.004883], [1.346738, 8.589, 2.153083], [1.348712, 7.025959, 4.270089], [1.347046, 8.586267, 6.397283], [1.348712, 7.025959, 8.524477], [1.346738, 8.589, 10.641483], [8.025619, 0.010122, 0.004883], [8.121887, 1.559195, 2.133022], [8.098896, 0.012683, 4.289311], [8.10887, 1.566711, 6.397283], [8.098896, 0.012683, 8.505255], [8.121887, 1.559195, 10.661545], [6.760738, 2.345055, 0.004883], [6.760274, 3.906397, 2.138671], [6.76126, 2.344754, 4.265014], [6.756615, 3.904285, 6.397283], [6.76126, 2.344754, 8.529553], [6.760274, 3.906397, 10.655895], [5.408344, 4.68747, 0.004883], [5.408344, 6.25919, 2.133022], [5.408344, 4.688073, 4.265014], [5.408344, 6.244159, 6.397283], [5.408344, 4.688073, 8.529553], [5.408344, 6.25919, 10.661545], [4.018673, 6.950356, 0.004883], [4.007582, 8.561058, 2.222431], [4.05753, 7.012535, 4.289311], [4.059528, 8.591049, 6.397283], [4.05753, 7.012535, 8.505255], [4.007582, 8.561058, 10.572135]]}, "relaxed_by_dft_angstrom": {"symbols": ["Y", "Ru", "Ru", "Ru", "Ru", "Ru", "Ru", "Ru", "Ru", "Ru", "Ru", "Ru", "Ru", "Ru", "Ru", "Ru", "Ru", "Ru", "Ru", "Ru", "Ru", "Ru", "Ru", "Ru", "Ru", "Ru", "Ru", "Ru", "Ru", "Ru", "Ru", "Ru", "Ru", "Ru", "Ru", "Ru", "Ru", "Ru", "Ru", "Ru", "Ru", "Ru", "Ru", "Ru", "Ru", "Ru", "Ru", "Ru", "Ru", "Ru", "Ru", "Ru", "Ru", "Ru", "Ru", "Ru", "Ru", "Ru", "Ru", "Ru", "Ru", "Ru", "Ru", "Ru", "Ru", "Ru", "Ru", "Ru", "Ru", "Ru", "Ru", "Ru", "Ru", "Ru", "Ru", "Ru", "Ru", "Ru", "Ru", "Ru", "Ru", "Ru", "Ru", "Ru", "Ru", "Ru", "Ru", "Ru", "Ru", "Ru", "Ru", "Ru", "Ru", "Ru", "Ru", "Ru"], "cell": [[10.8148, 0.0, 0.0], [-5.4074, 9.365892, 0.0], [0.0, 0.0, 12.7848]], "positions": [[0.000944, 0.003896, 0.004883], [0.000944, 1.621699, 2.224541], [0.000944, 0.003896, 4.26746], [0.000944, 1.56726, 6.397283], [0.000944, 0.003896, 8.527106], [0.000944, 1.621699, 10.570025], [-1.398516, 2.420132, 0.004883], [-1.353214, 3.908798, 2.153763], [-1.368677, 2.351995, 4.287969], [-1.351326, 3.91432, 6.397283], [-1.368677, 2.351995, 8.506597], [-1.353214, 3.908798, 10.640803], [-2.691483, 4.693351, 0.004883], [-2.70179, 6.244602, 2.153763], [-2.70603, 4.684952, 4.272205], [-2.696065, 6.243476, 6.397283], [-2.70603, 4.684952, 8.522361], [-2.70179, 6.244602, 10.640803], [-4.013664, 6.949702, 0.004883], [-4.005398, 8.560887, 2.224541], [-4.057753, 7.009612, 4.287969], [-4.052544, 8.588107, 6.397283], [-4.057753, 7.009612, 8.506597], [-4.005398, 8.560887, 10.570025], [2.793196, 0.007746, 0.004883], [2.690862, 1.556921, 2.133142], [2.719268, 0.015974, 4.287969], [2.707981, 1.566805, 6.397283], [2.719268, 0.015974, 8.506597], [2.690862, 1.556921, 10.661425], [1.400404, 2.420132, 0.004883], [1.355102, 3.908798, 2.153763], [1.370565, 2.351995, 4.287969], [1.353214, 3.91432, 6.397283], [1.370565, 2.351995, 8.506597], [1.355102, 3.908798, 10.640803], [0.000944, 4.67564, 0.004883], [0.000944, 6.247824, 2.137929], [0.000944, 4.690173, 4.26759], [0.000944, 6.247824, 6.397283], [0.000944, 4.690173, 8.526976], [0.000944, 6.247824, 10.656637], [-1.360607, 7.033916, 0.004883], [-1.347633, 8.590072, 2.153763], [-1.348022, 7.02665, 4.26759], [-1.343795, 8.585677, 6.397283], [-1.348022, 7.02665, 8.526976], [-1.347633, 8.590072, 10.640803], [5.408344, -0.009121, 0.004883], [5.408344, 1.565025, 2.137394], [5.408344, 0.007677, 4.272205], [5.408344, 1.56792, 6.397283], [5.408344, 0.007677, 8.522361], [5.408344, 1.565025, 10.657172], [4.049728, 2.341463, 0.004883], [4.056621, 3.906278, 2.137394], [4.055436, 2.344758, 4.263695], [4.059128, 3.90483, 6.397283], [4.055436, 2.344758, 8.530871], [4.056621, 3.906278, 10.657172], [2.693371, 4.693351, 0.004883], [2.703679, 6.244602, 2.153763], [2.707918, 4.684952, 4.272205], [2.697953, 6.243476, 6.397283], [2.707918, 4.684952, 8.522361], [2.703679, 6.244602, 10.640803], [1.362496, 7.033916, 0.004883], [1.349521, 8.590072, 2.153763], [1.34991, 7.02665, 4.26759], [1.345683, 8.585677, 6.397283], [1.34991, 7.02665, 8.526976], [1.349521, 8.590072, 10.640803], [8.023492, 0.007746, 0.004883], [8.125826, 1.556921, 2.133142], [8.09742, 0.015974, 4.287969], [8.108707, 1.566805, 6.397283], [8.09742, 0.015974, 8.506597], [8.125826, 1.556921, 10.661425], [6.76696, 2.341463, 0.004883], [6.760067, 3.906278, 2.137394], [6.761252, 2.344758, 4.263695], [6.75756, 3.90483, 6.397283], [6.761252, 2.344758, 8.530871], [6.760067, 3.906278, 10.657172], [5.408344, 4.694655, 0.004883], [5.408344, 6.263738, 2.133142], [5.408344, 4.688064, 4.263695], [5.408344, 6.243971, 6.397283], [5.408344, 4.688064, 8.530871], [5.408344, 6.263738, 10.661425], [4.015552, 6.949702, 0.004883], [4.007286, 8.560887, 2.224541], [4.059641, 7.009612, 4.287969], [4.054432, 8.588107, 6.397283], [4.059641, 7.009612, 8.506597], [4.007286, 8.560887, 10.570025]]}}, {"cell": "clean Σ7(21-30) tilt boundary", "k_mesh": [4, 5, 2], "energy_eV": -518367.3519199305, "stress_GPa": [[-1.9468, 0.0, -0.1943], [0.0, -1.3993, 0.0], [-0.1943, 0.0, 0.2941]], "total_site_moment_bohr_magnetons": 0.0, "start_made_by": "relaxation in the learned potential PET-OMat", "start_angstrom": {"symbols": ["Ru", "Ru", "Ru", "Ru", "Ru", "Ru", "Ru", "Ru", "Ru", "Ru", "Ru", "Ru", "Ru", "Ru", "Ru", "Ru", "Ru", "Ru", "Ru", "Ru", "Ru", "Ru", "Ru", "Ru", "Ru", "Ru", "Ru", "Ru", "Ru", "Ru", "Ru", "Ru", "Ru", "Ru", "Ru", "Ru", "Ru", "Ru", "Ru", "Ru", "Ru", "Ru", "Ru", "Ru", "Ru", "Ru", "Ru", "Ru", "Ru", "Ru", "Ru", "Ru", "Ru", "Ru", "Ru", "Ru", "Ru", "Ru", "Ru", "Ru", "Ru", "Ru", "Ru", "Ru", "Ru", "Ru", "Ru", "Ru", "Ru", "Ru", "Ru", "Ru", "Ru", "Ru", "Ru", "Ru", "Ru", "Ru", "Ru", "Ru", "Ru", "Ru", "Ru", "Ru", "Ru", "Ru", "Ru", "Ru"], "cell": [[8.5232, 0.0, 0.0], [0.0, 7.153318, 0.0], [1.70464, 0.0, 19.963102]], "positions": [[2.776011, 2.467743, 15.39918], [4.81435, 0.773659, 15.719902], [2.808859, 4.809463, 16.422258], [4.910156, 3.308868, 16.615351], [2.728512, 0.270566, 17.133561], [4.891483, 5.930057, 17.470215], [2.756211, 2.788362, 18.078582], [4.881137, 1.284975, 18.338855], [2.767071, 5.379304, 18.95498], [4.892705, 3.832356, 19.229319], [2.755168, 0.773532, 19.828741], [3.191268, 6.391709, 0.158224], [1.053731, 3.332886, 0.757645], [3.179365, 1.785938, 1.031984], [1.065299, 5.880266, 1.648109], [3.190225, 4.376879, 1.908382], [1.054953, 1.235184, 2.516749], [3.217925, 6.894676, 2.853404], [1.03628, 3.856374, 3.371614], [3.137577, 2.355778, 3.564706], [1.132086, 6.391582, 4.267062], [3.170425, 4.697498, 4.587784], [1.891945, 6.044402, 14.569336], [4.115206, 4.350318, 14.248614], [1.859097, 1.232805, 13.546257], [4.0194, 6.885527, 13.353165], [1.939445, 3.847225, 12.834955], [4.038073, 2.353398, 12.4983], [1.911745, 6.365021, 11.889934], [4.048419, 4.861634, 11.62966], [1.900885, 1.802645, 11.013536], [4.036851, 0.255697, 10.739197], [1.912788, 4.350191, 10.139775], [4.033648, 2.81505, 9.847189], [1.909585, 6.909545, 9.247768], [4.045551, 5.362597, 8.973429], [1.898017, 2.303607, 8.357304], [4.034691, 0.800221, 8.097031], [1.908363, 4.811843, 7.488664], [4.006992, 3.318017, 7.15201], [1.927036, 0.279715, 6.6338], [4.087339, 5.932437, 6.440707], [1.83123, 2.814923, 5.738351], [4.054491, 1.120839, 5.417629], [7.037611, 2.467743, 15.39918], [9.07595, 0.773659, 15.719902], [7.070459, 4.809463, 16.422258], [9.171756, 3.308868, 16.615351], [6.990112, 0.270566, 17.133561], [9.153083, 5.930057, 17.470215], [7.017811, 2.788362, 18.078582], [9.142737, 1.284975, 18.338855], [7.028671, 5.379304, 18.95498], [9.154305, 3.832356, 19.229319], [7.016768, 0.773532, 19.828741], [7.452868, 6.391709, 0.158224], [5.315331, 3.332886, 0.757645], [7.440965, 1.785938, 1.031984], [5.326899, 5.880266, 1.648109], [7.451825, 4.376879, 1.908382], [5.316553, 1.235184, 2.516749], [7.479525, 6.894676, 2.853404], [5.29788, 3.856374, 3.371614], [7.399177, 2.355778, 3.564706], [5.393686, 6.391582, 4.267062], [7.432025, 4.697498, 4.587784], [6.153545, 6.044402, 14.569336], [8.376806, 4.350318, 14.248614], [6.120697, 1.232805, 13.546257], [8.281, 6.885527, 13.353165], [6.201045, 3.847225, 12.834955], [8.299673, 2.353398, 12.4983], [6.173345, 6.365021, 11.889934], [8.310019, 4.861634, 11.62966], [6.162485, 1.802645, 11.013536], [8.298451, 0.255697, 10.739197], [6.174388, 4.350191, 10.139775], [8.295248, 2.81505, 9.847189], [6.171185, 6.909545, 9.247768], [8.307151, 5.362597, 8.973429], [6.159617, 2.303607, 8.357304], [8.296291, 0.800221, 8.097031], [6.169963, 4.811843, 7.488664], [8.268592, 3.318017, 7.15201], [6.188636, 0.279715, 6.6338], [8.348939, 5.932437, 6.440707], [6.09283, 2.814923, 5.738351], [8.316091, 1.120839, 5.417629]]}, "relaxed_by_dft_angstrom": {"symbols": ["Ru", "Ru", "Ru", "Ru", "Ru", "Ru", "Ru", "Ru", "Ru", "Ru", "Ru", "Ru", "Ru", "Ru", "Ru", "Ru", "Ru", "Ru", "Ru", "Ru", "Ru", "Ru", "Ru", "Ru", "Ru", "Ru", "Ru", "Ru", "Ru", "Ru", "Ru", "Ru", "Ru", "Ru", "Ru", "Ru", "Ru", "Ru", "Ru", "Ru", "Ru", "Ru", "Ru", "Ru", "Ru", "Ru", "Ru", "Ru", "Ru", "Ru", "Ru", "Ru", "Ru", "Ru", "Ru", "Ru", "Ru", "Ru", "Ru", "Ru", "Ru", "Ru", "Ru", "Ru", "Ru", "Ru", "Ru", "Ru", "Ru", "Ru", "Ru", "Ru", "Ru", "Ru", "Ru", "Ru", "Ru", "Ru", "Ru", "Ru", "Ru", "Ru", "Ru", "Ru", "Ru", "Ru", "Ru", "Ru"], "cell": [[8.5232, 0.0, 0.0], [0.0, 7.153318, 0.0], [1.70464, 0.0, 19.963102]], "positions": [[2.792939, 2.470579, 15.385663], [4.820038, 0.774963, 15.722525], [2.79721, 4.809615, 16.422747], [4.915034, 3.316141, 16.624051], [2.727698, 0.266132, 17.116726], [4.895806, 5.927528, 17.459346], [2.752251, 2.7919, 18.072593], [4.882865, 1.288611, 18.333454], [2.772863, 5.387952, 18.953972], [4.893718, 3.840813, 19.221853], [2.755332, 0.76991, 19.826138], [3.191104, 6.395331, 0.160826], [1.052719, 3.324428, 0.765111], [3.173573, 1.777289, 1.032992], [1.063571, 5.87663, 1.65351], [3.194185, 4.373341, 1.914371], [1.05063, 1.237713, 2.527618], [3.218738, 6.89911, 2.870238], [1.031402, 3.849101, 3.362913], [3.149226, 2.355627, 3.564217], [1.126398, 6.390279, 4.264439], [3.153497, 4.694662, 4.601301], [1.875017, 6.047238, 14.582852], [4.109518, 4.351622, 14.24599], [1.870746, 1.232956, 13.545768], [4.014522, 6.8928, 13.344464], [1.940258, 3.842791, 12.851789], [4.03375, 2.350869, 12.509169], [1.915705, 6.368559, 11.895922], [4.046691, 4.86527, 11.635061], [1.895093, 1.811293, 11.014543], [4.035839, 0.264154, 10.746662], [1.912624, 4.346569, 10.142377], [4.033812, 2.818672, 9.844587], [1.910598, 6.901087, 9.240302], [4.051343, 5.353948, 8.972421], [1.899745, 2.299971, 8.351903], [4.030731, 0.796682, 8.091042], [1.912686, 4.814372, 7.477795], [4.006178, 3.322451, 7.135175], [1.931914, 0.272442, 6.6425], [4.07569, 5.932286, 6.441196], [1.836918, 2.81362, 5.740974], [4.071419, 1.118003, 5.404112], [7.054539, 2.470579, 15.385663], [9.081638, 0.774963, 15.722525], [7.05881, 4.809615, 16.422747], [9.176634, 3.316141, 16.624051], [6.989298, 0.266132, 17.116726], [9.157406, 5.927528, 17.459346], [7.013851, 2.7919, 18.072593], [9.144465, 1.288611, 18.333454], [7.034463, 5.387952, 18.953972], [9.155318, 3.840813, 19.221853], [7.016932, 0.76991, 19.826138], [7.452704, 6.395331, 0.160826], [5.314319, 3.324428, 0.765111], [7.435173, 1.777289, 1.032992], [5.325171, 5.87663, 1.65351], [7.455785, 4.373341, 1.914371], [5.31223, 1.237713, 2.527618], [7.480338, 6.89911, 2.870238], [5.293002, 3.849101, 3.362913], [7.410826, 2.355627, 3.564217], [5.387998, 6.390279, 4.264439], [7.415097, 4.694662, 4.601301], [6.136617, 6.047238, 14.582852], [8.371118, 4.351622, 14.24599], [6.132346, 1.232956, 13.545768], [8.276122, 6.8928, 13.344464], [6.201858, 3.842791, 12.851789], [8.29535, 2.350869, 12.509169], [6.177305, 6.368559, 11.895922], [8.308291, 4.86527, 11.635061], [6.156693, 1.811293, 11.014543], [8.297439, 0.264154, 10.746662], [6.174224, 4.346569, 10.142377], [8.295412, 2.818672, 9.844587], [6.172198, 6.901087, 9.240302], [8.312943, 5.353948, 8.972421], [6.161345, 2.299971, 8.351903], [8.292331, 0.796682, 8.091042], [6.174286, 4.814372, 7.477795], [8.267778, 3.322451, 7.135175], [6.193514, 0.272442, 6.6425], [8.33729, 5.932286, 6.441196], [6.098518, 2.81362, 5.740974], [8.333019, 1.118003, 5.404112]]}}, {"cell": "Σ7(21-30) tilt boundary with one Y", "site": "in place of one Ru, 0.4 Å from site 2, 10 neighbours at 2.66–3.02 Å and the next at 3.23", "energy_from_the_grain_eV": -1.715, "k_mesh": [4, 5, 2], "energy_eV": -516336.680003604, "stress_GPa": [[-4.1242, -0.2859, 1.109], [-0.2859, -3.0948, 1.0511], [1.109, 1.0511, -3.4074]], "total_site_moment_bohr_magnetons": 0.0, "start_made_by": "relaxation in the learned potential PET-OMat", "start_angstrom": {"symbols": ["Ru", "Ru", "Ru", "Ru", "Ru", "Ru", "Ru", "Ru", "Ru", "Ru", "Ru", "Ru", "Ru", "Ru", "Ru", "Ru", "Ru", "Ru", "Ru", "Ru", "Ru", "Ru", "Ru", "Ru", "Ru", "Ru", "Ru", "Ru", "Ru", "Ru", "Ru", "Ru", "Ru", "Ru", "Ru", "Ru", "Ru", "Ru", "Ru", "Ru", "Ru", "Ru", "Y", "Ru", "Ru", "Ru", "Ru", "Ru", "Ru", "Ru", "Ru", "Ru", "Ru", "Ru", "Ru", "Ru", "Ru", "Ru", "Ru", "Ru", "Ru", "Ru", "Ru", "Ru", "Ru", "Ru", "Ru", "Ru", "Ru", "Ru", "Ru", "Ru", "Ru", "Ru", "Ru", "Ru", "Ru", "Ru", "Ru", "Ru", "Ru", "Ru", "Ru", "Ru", "Ru", "Ru", "Ru", "Ru"], "cell": [[8.5232, 0.0, 0.0], [0.0, 7.153318, 0.0], [1.70464, 0.0, 19.963102]], "positions": [[2.831092, 2.489601, 15.366084], [4.849993, 0.820111, 15.729828], [2.859223, 4.844845, 16.42013], [4.966465, 3.35829, 16.601395], [2.77878, 0.310298, 17.111544], [4.957691, 5.976054, 17.438351], [2.812528, 2.840549, 18.036259], [4.949527, 1.346612, 18.315614], [2.842214, 5.448794, 18.928146], [4.967807, 3.894277, 19.183814], [2.831509, 0.832914, 19.79714], [3.269385, 6.46643, 0.130162], [1.133151, 3.38467, 0.70008], [3.259599, 1.846634, 1.009019], [1.145217, 5.973038, 1.591788], [3.285317, 4.446428, 1.832368], [1.154952, 1.320305, 2.502646], [3.295161, 6.969219, 2.859415], [1.115378, 3.976049, 3.197168], [3.349131, 2.424517, 3.548951], [1.163868, 6.472391, 4.256144], [3.250099, 4.840099, 4.488631], [1.816312, 6.02384, 14.621957], [4.090404, 4.355202, 14.243171], [1.840786, 1.195313, 13.565758], [3.963176, 6.868419, 13.380977], [1.897543, 3.802133, 12.896504], [3.982861, 2.314379, 12.55786], [1.858815, 6.325583, 11.943589], [3.987293, 4.823576, 11.670923], [1.832042, 1.770489, 11.050039], [3.971628, 0.219826, 10.794061], [1.848186, 4.289701, 10.196348], [3.96958, 2.765456, 9.885184], [1.834741, 6.835151, 9.307306], [3.989037, 5.306643, 9.038955], [1.827504, 2.226694, 8.429663], [3.931717, 0.735277, 8.119777], [1.859234, 4.802354, 7.606825], [3.962956, 3.260473, 7.197737], [1.835629, 0.144122, 6.689808], [4.01373, 5.825824, 6.463136], [1.532298, 2.745234, 5.548149], [4.02205, 1.041337, 5.406802], [7.091071, 2.487281, 15.369627], [9.112461, 0.820472, 15.728967], [7.118808, 4.843333, 16.423724], [9.226543, 3.358314, 16.59958], [7.041273, 0.307841, 17.110751], [9.217574, 5.975418, 17.435705], [7.075583, 2.838285, 18.044323], [9.208129, 1.346641, 18.315755], [7.103244, 5.445369, 18.934032], [9.223923, 3.893999, 19.183876], [7.092683, 0.830762, 19.804604], [7.523949, 6.463127, 0.126782], [5.398212, 3.378841, 0.72635], [7.522377, 1.842002, 1.016084], [5.407509, 5.951979, 1.620798], [7.521677, 4.446232, 1.832565], [5.423305, 1.29101, 2.4943], [7.562941, 6.956255, 2.830808], [5.398109, 3.92888, 3.316771], [7.534739, 2.419191, 3.571309], [5.474336, 6.468411, 4.266325], [7.501787, 4.742961, 4.525098], [6.077199, 6.024043, 14.623701], [8.347329, 4.355318, 14.245557], [6.099372, 1.195959, 13.56891], [8.224676, 6.868308, 13.383838], [6.158133, 3.798883, 12.889505], [8.246641, 2.312592, 12.565461], [6.120723, 6.321715, 11.945705], [8.250635, 4.821083, 11.673927], [6.09005, 1.766107, 11.058501], [8.23126, 0.220309, 10.799917], [6.103728, 4.289205, 10.198197], [8.221375, 2.753747, 9.898701], [6.094642, 6.849642, 9.304482], [8.227741, 5.298133, 9.042963], [6.063638, 2.206104, 8.40982], [8.225362, 0.724875, 8.134099], [6.081396, 4.767645, 7.553513], [8.107973, 3.255774, 7.286402], [6.077322, 0.166233, 6.749087], [8.282743, 5.774287, 6.49607], [6.061565, 2.819438, 5.732088], [8.039535, 0.918211, 5.43783]]}, "relaxed_by_dft_angstrom": {"symbols": ["Ru", "Ru", "Ru", "Ru", "Ru", "Ru", "Ru", "Ru", "Ru", "Ru", "Ru", "Ru", "Ru", "Ru", "Ru", "Ru", "Ru", "Ru", "Ru", "Ru", "Ru", "Ru", "Ru", "Ru", "Ru", "Ru", "Ru", "Ru", "Ru", "Ru", "Ru", "Ru", "Ru", "Ru", "Ru", "Ru", "Ru", "Ru", "Ru", "Ru", "Ru", "Ru", "Y", "Ru", "Ru", "Ru", "Ru", "Ru", "Ru", "Ru", "Ru", "Ru", "Ru", "Ru", "Ru", "Ru", "Ru", "Ru", "Ru", "Ru", "Ru", "Ru", "Ru", "Ru", "Ru", "Ru", "Ru", "Ru", "Ru", "Ru", "Ru", "Ru", "Ru", "Ru", "Ru", "Ru", "Ru", "Ru", "Ru", "Ru", "Ru", "Ru", "Ru", "Ru", "Ru", "Ru", "Ru", "Ru"], "cell": [[8.5232, 0.0, 0.0], [0.0, 7.153318, 0.0], [1.70464, 0.0, 19.963102]], "positions": [[2.822723, 2.48494, 15.370642], [4.850463, 0.815755, 15.725595], [2.865116, 4.840151, 16.423391], [4.961104, 3.34919, 16.598684], [2.773638, 0.29946, 17.108735], [4.952894, 5.966554, 17.434387], [2.80869, 2.832658, 18.037918], [4.945334, 1.334172, 18.313042], [2.839341, 5.439746, 18.931498], [4.965763, 3.88609, 19.1905], [2.826632, 0.824513, 19.794535], [3.267044, 6.454114, 0.132801], [1.13418, 3.374, 0.704147], [3.252586, 1.840656, 1.004605], [1.141256, 5.950742, 1.602418], [3.281215, 4.435719, 1.841215], [1.150734, 1.304085, 2.486901], [3.283895, 6.954222, 2.850189], [1.09873, 3.960701, 3.198653], [3.346747, 2.398227, 3.54143], [1.162631, 6.456473, 4.261328], [3.249263, 4.829917, 4.507171], [1.825986, 6.022078, 14.61751], [4.091939, 4.357242, 14.246528], [1.838059, 1.197993, 13.563493], [3.972464, 6.871864, 13.3815], [1.903859, 3.808809, 12.903641], [3.986399, 2.321208, 12.565254], [1.86585, 6.330013, 11.941936], [3.986156, 4.834952, 11.66822], [1.83348, 1.781548, 11.049755], [3.979664, 0.229682, 10.791854], [1.849335, 4.297411, 10.183425], [3.97234, 2.776312, 9.881384], [1.84611, 6.85117, 9.294731], [3.995009, 5.326666, 9.036277], [1.827473, 2.240654, 8.431127], [3.942574, 0.751492, 8.120335], [1.871641, 4.81485, 7.599747], [3.964422, 3.270397, 7.215204], [1.842775, 0.174293, 6.677917], [4.028425, 5.850364, 6.46196], [1.522119, 2.761319, 5.544547], [4.020329, 1.063728, 5.414853], [7.082765, 2.481992, 15.375247], [9.114928, 0.818156, 15.723437], [7.121328, 4.838456, 16.426596], [9.219449, 3.351484, 16.597971], [7.037693, 0.298038, 17.10449], [9.212294, 5.964205, 17.429157], [7.07025, 2.829466, 18.050387], [9.203967, 1.335015, 18.312766], [7.100918, 5.436868, 18.938486], [9.22239, 3.884409, 19.187032], [7.087399, 0.822192, 19.803692], [7.523779, 6.452076, 0.127448], [5.39976, 3.366132, 0.732836], [7.518714, 1.832533, 1.009816], [5.400993, 5.938141, 1.624664], [7.510126, 4.433602, 1.841762], [5.418651, 1.273618, 2.472176], [7.555055, 6.947618, 2.830812], [5.394097, 3.914653, 3.326312], [7.530164, 2.39336, 3.559746], [5.460748, 6.462646, 4.265218], [7.501665, 4.721117, 4.542281], [6.090447, 6.02451, 14.617935], [8.347583, 4.356965, 14.248451], [6.096689, 1.201385, 13.568982], [8.232307, 6.871677, 13.381714], [6.163761, 3.808189, 12.891783], [8.248515, 2.319943, 12.570258], [6.128868, 6.32702, 11.940262], [8.254568, 4.831137, 11.669676], [6.091547, 1.776492, 11.061177], [8.24306, 0.232677, 10.799206], [6.106269, 4.297702, 10.194597], [8.225109, 2.763675, 9.899318], [6.106578, 6.863399, 9.305208], [8.231801, 5.310691, 9.033044], [6.060071, 2.217993, 8.412025], [8.236248, 0.741094, 8.129021], [6.082848, 4.774184, 7.555731], [8.108576, 3.267046, 7.298889], [6.079057, 0.193555, 6.73928], [8.292808, 5.793842, 6.500553], [6.055701, 2.839896, 5.740573], [8.032953, 0.928383, 5.44462]]}}, {"cell": "clean (11-22) twin boundary", "k_mesh": [5, 5, 2], "energy_eV": -471251.61963105586, "stress_GPa": [[1.8758, 0.0, -0.0], [0.0, 1.0378, 0.0626], [-0.0, 0.0626, -0.0302]], "total_site_moment_bohr_magnetons": 0.0, "start_made_by": "relaxation in the learned potential PET-OMat", "start_angstrom": {"symbols": ["Ru", "Ru", "Ru", "Ru", "Ru", "Ru", "Ru", "Ru", "Ru", "Ru", "Ru", "Ru", "Ru", "Ru", "Ru", "Ru", "Ru", "Ru", "Ru", "Ru", "Ru", "Ru", "Ru", "Ru", "Ru", "Ru", "Ru", "Ru", "Ru", "Ru", "Ru", "Ru", "Ru", "Ru", "Ru", "Ru", "Ru", "Ru", "Ru", "Ru", "Ru", "Ru", "Ru", "Ru", "Ru", "Ru", "Ru", "Ru", "Ru", "Ru", "Ru", "Ru", "Ru", "Ru", "Ru", "Ru", "Ru", "Ru", "Ru", "Ru", "Ru", "Ru", "Ru", "Ru", "Ru", "Ru", "Ru", "Ru", "Ru", "Ru", "Ru", "Ru", "Ru", "Ru", "Ru", "Ru", "Ru", "Ru", "Ru", "Ru"], "cell": [[4.682946, 5.046903, -0.0], [-4.682946, 5.046903, -0.0], [0.0, -1.429956, 23.09771]], "positions": [[1.936356, 5.600171, 18.012226], [-1.932537, 3.076719, 18.012226], [-0.398132, -0.16113, 19.093845], [0.40195, 2.362321, 19.093845], [1.94678, 4.169196, 20.263036], [-1.942961, 1.645745, 20.263036], [-0.384989, 3.447389, 21.38852], [0.388808, 0.923937, 21.38852], [-2.73082, 2.715819, 22.542495], [2.734638, 5.239271, 22.542495], [-0.389347, 8.474634, 0.574299], [0.393165, 5.951182, 0.574299], [1.956483, 2.696162, 1.728274], [-1.952665, 5.219613, 1.728274], [-0.394693, 7.021257, 2.853759], [-4.284434, 4.497806, 2.853759], [-2.739604, 6.30468, 4.02295], [2.743423, 3.781229, 4.02295], [-0.405117, 5.590282, 5.104569], [0.408935, 8.113734, 5.104569], [-0.401537, 6.307587, 16.762403], [0.405355, 3.784136, 16.762403], [1.936608, 5.595296, 15.511534], [2.750156, 3.071845, 15.511534], [-0.398147, 4.881123, 14.43096], [0.401965, 2.357672, 14.43096], [1.9464, 4.161735, 13.259635], [-1.942581, 1.638284, 13.259635], [-0.386938, 3.440941, 12.138965], [0.390757, 5.964393, 12.138965], [1.954535, 2.702609, 10.977829], [2.73223, 5.22606, 10.977829], [-0.395073, 1.981815, 9.85716], [0.398891, 4.505266, 9.85716], [1.943326, 6.30933, 8.685835], [2.743438, 3.785878, 8.685835], [-0.404865, 5.595157, 7.605261], [0.408683, 3.071705, 7.605261], [1.939936, 4.882866, 6.354392], [-1.936118, 7.406317, 6.354392], [-2.74659, 5.600171, 18.012226], [2.750408, 3.076719, 18.012226], [-0.398132, 4.885773, 19.093845], [0.40195, 7.409224, 19.093845], [-2.736166, 4.169196, 20.263036], [-1.942961, 6.692647, 20.263036], [4.297956, 3.447389, 21.38852], [0.388808, 5.97084, 21.38852], [1.952126, 2.715819, 22.542495], [-1.948308, 5.239271, 22.542495], [-0.389347, 3.427731, 0.574299], [0.393165, 0.904279, 0.574299], [1.956483, 7.743064, 1.728274], [2.730281, 5.219613, 1.728274], [-0.394693, 1.974354, 2.853759], [0.398511, 4.497806, 2.853759], [1.943341, 6.30468, 4.02295], [-1.939523, 3.781229, 4.02295], [-0.405117, 0.54338, 5.104569], [0.408935, 3.066831, 5.104569], [-0.401537, 1.260684, 16.762403], [-4.277591, 3.784136, 16.762403], [-2.746338, 5.595296, 15.511534], [-1.93279, 3.071845, 15.511534], [-0.398147, -0.16578, 14.43096], [0.401965, 7.404574, 14.43096], [-2.736546, 4.161735, 13.259635], [-1.942581, 6.685187, 13.259635], [-0.386938, 8.487844, 12.138965], [0.390757, 0.91749, 12.138965], [-2.728411, 2.702609, 10.977829], [-1.950716, 5.22606, 10.977829], [-0.395073, 7.028718, 9.85716], [-4.284054, 4.505266, 9.85716], [-2.73962, 6.30933, 8.685835], [-1.939508, 3.785878, 8.685835], [-0.404865, 0.548254, 7.605261], [0.408683, 8.118608, 7.605261], [-2.743009, 4.882866, 6.354392], [-1.936118, 2.359414, 6.354392]]}, "relaxed_by_dft_angstrom": {"symbols": ["Ru", "Ru", "Ru", "Ru", "Ru", "Ru", "Ru", "Ru", "Ru", "Ru", "Ru", "Ru", "Ru", "Ru", "Ru", "Ru", "Ru", "Ru", "Ru", "Ru", "Ru", "Ru", "Ru", "Ru", "Ru", "Ru", "Ru", "Ru", "Ru", "Ru", "Ru", "Ru", "Ru", "Ru", "Ru", "Ru", "Ru", "Ru", "Ru", "Ru", "Ru", "Ru", "Ru", "Ru", "Ru", "Ru", "Ru", "Ru", "Ru", "Ru", "Ru", "Ru", "Ru", "Ru", "Ru", "Ru", "Ru", "Ru", "Ru", "Ru", "Ru", "Ru", "Ru", "Ru", "Ru", "Ru", "Ru", "Ru", "Ru", "Ru", "Ru", "Ru", "Ru", "Ru", "Ru", "Ru", "Ru", "Ru", "Ru", "Ru"], "cell": [[4.682946, 5.046903, 0.0], [-4.682946, 5.046903, 0.0], [0.0, -1.429956, 23.09771]], "positions": [[1.939258, 5.599033, 18.01309], [-1.93544, 3.075581, 18.01309], [-0.406529, -0.155664, 19.085657], [0.410347, 2.367787, 19.085657], [1.948109, 4.169616, 20.267463], [-1.94429, 1.646165, 20.267463], [-0.388038, 3.449269, 21.385978], [0.391856, 0.925818, 21.385978], [-2.73107, 2.711311, 22.546359], [2.734889, 5.234763, 22.546359], [-0.389597, 8.479142, 0.570435], [0.393416, 5.95569, 0.570435], [1.953435, 2.694281, 1.730817], [-1.949617, 5.217732, 1.730817], [-0.393364, 7.020837, 2.849332], [-4.285763, 4.497385, 2.849332], [-2.748002, 6.299214, 4.031138], [2.75182, 3.775763, 4.031138], [-0.402215, 5.59142, 5.103704], [0.406033, 8.114872, 5.103704], [-0.407131, 6.328487, 16.761617], [0.41095, 3.805036, 16.761617], [1.941139, 5.592477, 15.512982], [2.745625, 3.069026, 15.512982], [-0.407214, 4.881771, 14.439165], [0.411032, 2.35832, 14.439165], [1.949992, 4.158378, 13.253565], [-1.946174, 1.634926, 13.253565], [-0.389799, 3.446224, 12.144681], [0.393618, 5.969675, 12.144681], [1.951674, 2.697327, 10.972114], [2.735091, 5.220778, 10.972114], [-0.391481, 1.985172, 9.86323], [0.395299, 4.508624, 9.86323], [1.934259, 6.308682, 8.67763], [2.752505, 3.78523, 8.67763], [-0.400334, 5.597976, 7.603812], [0.404152, 3.074524, 7.603812], [1.934342, 4.861966, 6.355178], [-1.930523, 7.385417, 6.355178], [-2.743688, 5.599033, 18.01309], [2.747506, 3.075581, 18.01309], [-0.406529, 4.891239, 19.085657], [0.410347, 7.41469, 19.085657], [-2.734837, 4.169616, 20.267463], [-1.94429, 6.693068, 20.267463], [4.294908, 3.449269, 21.385978], [0.391856, 5.972721, 21.385978], [1.951876, 2.711311, 22.546359], [-1.948057, 5.234763, 22.546359], [-0.389597, 3.432239, 0.570435], [0.393416, 0.908787, 0.570435], [1.953435, 7.741184, 1.730817], [2.733329, 5.217732, 1.730817], [-0.393364, 1.973934, 2.849332], [0.397183, 4.497385, 2.849332], [1.934944, 6.299214, 4.031138], [-1.931126, 3.775763, 4.031138], [-0.402215, 0.544517, 5.103704], [0.406033, 3.067969, 5.103704], [-0.407131, 1.281584, 16.761617], [-4.271996, 3.805036, 16.761617], [-2.741807, 5.592477, 15.512982], [-1.937321, 3.069026, 15.512982], [-0.407214, -0.165132, 14.439165], [0.411032, 7.405223, 14.439165], [-2.732954, 4.158378, 13.253565], [-1.946174, 6.681829, 13.253565], [-0.389799, 8.493127, 12.144681], [0.393618, 0.922772, 12.144681], [-2.731272, 2.697327, 10.972114], [-1.947855, 5.220778, 10.972114], [-0.391481, 7.032075, 9.86323], [-4.287647, 4.508624, 9.86323], [-2.748687, 6.308682, 8.67763], [-1.930441, 3.78523, 8.67763], [-0.400334, 0.551073, 7.603812], [0.404152, 8.121427, 7.603812], [-2.748604, 4.861966, 6.355178], [-1.930523, 2.338514, 6.355178]]}}, {"cell": "(11-22) twin boundary with one Y", "site": "in place of one Ru, 0.1 Å from site 3, with like sites only 2.65 Å apart, 12 neighbours at 2.72–2.84 Å and the next at 3.67", "energy_from_the_grain_eV": -0.658, "k_mesh": [5, 5, 2], "energy_eV": -469219.9701426723, "stress_GPa": [[-0.9141, -0.445, 0.0156], [-0.445, -2.1403, 0.0823], [0.0156, 0.0823, -2.8447]], "total_site_moment_bohr_magnetons": 0.0, "start_made_by": "relaxation in the learned potential PET-OMat", "start_angstrom": {"symbols": ["Ru", "Ru", "Ru", "Ru", "Ru", "Ru", "Ru", "Ru", "Ru", "Ru", "Ru", "Ru", "Ru", "Ru", "Ru", "Ru", "Ru", "Ru", "Ru", "Ru", "Ru", "Ru", "Ru", "Ru", "Ru", "Ru", "Ru", "Ru", "Ru", "Ru", "Ru", "Ru", "Ru", "Ru", "Ru", "Ru", "Ru", "Ru", "Ru", "Ru", "Ru", "Ru", "Ru", "Ru", "Ru", "Ru", "Ru", "Ru", "Ru", "Ru", "Ru", "Ru", "Ru", "Ru", "Ru", "Ru", "Ru", "Ru", "Ru", "Ru", "Ru", "Y", "Ru", "Ru", "Ru", "Ru", "Ru", "Ru", "Ru", "Ru", "Ru", "Ru", "Ru", "Ru", "Ru", "Ru", "Ru", "Ru", "Ru", "Ru"], "cell": [[4.682946, 5.046903, 0.0], [-4.682946, 5.046903, 0.0], [0.0, -1.429956, 23.09771]], "positions": [[1.957278, 5.617018, 18.026036], [-1.842213, 3.08089, 18.074071], [-0.431737, -0.133447, 19.172885], [0.421874, 2.346563, 19.126715], [1.947956, 4.182169, 20.304071], [-1.947919, 1.66317, 20.30819], [-0.388021, 3.451659, 21.429036], [0.398901, 0.935279, 21.436916], [-2.730357, 2.718917, 22.580705], [2.739338, 5.242962, 22.579297], [-0.389557, 8.484075, 0.603133], [0.3968, 5.961928, 0.596662], [1.954706, 2.700205, 1.753058], [-1.947035, 5.22466, 1.752367], [-0.391378, 7.025625, 2.865342], [-4.283479, 4.502548, 2.867039], [-2.746204, 6.304492, 4.041852], [2.754023, 3.781123, 4.042234], [-0.399228, 5.596191, 5.108848], [0.40713, 8.119271, 5.108468], [-0.495802, 6.178517, 16.765031], [0.435119, 3.790547, 16.765559], [1.960383, 5.607989, 15.509797], [2.668296, 3.064463, 15.488902], [-0.382475, 4.889208, 14.403749], [0.420728, 2.334808, 14.406967], [1.94972, 4.168456, 13.226573], [-1.9513, 1.649192, 13.222383], [-0.390302, 3.446291, 12.111042], [0.39139, 5.965961, 12.10959], [1.953427, 2.703136, 10.956354], [2.739184, 5.227008, 10.949372], [-0.389133, 1.989865, 9.842731], [0.398109, 4.51218, 9.847], [1.935673, 6.31377, 8.667202], [2.753143, 3.789304, 8.666161], [-0.397634, 5.600704, 7.598408], [0.40642, 3.077366, 7.595579], [1.936561, 4.865583, 6.353776], [-1.928616, 7.388097, 6.354968], [-2.712576, 5.636904, 18.06743], [2.671629, 3.073161, 18.0456], [-0.381578, 4.901243, 19.131269], [0.41647, 7.374903, 19.196832], [-2.730323, 4.178558, 20.276331], [-1.934704, 6.709685, 20.309269], [4.299706, 3.46135, 21.434104], [0.389536, 5.971659, 21.431436], [1.953962, 2.718682, 22.571618], [-1.949017, 5.238359, 22.574237], [-0.386909, 3.438934, 0.600194], [0.39588, 0.913352, 0.600293], [1.954964, 7.748239, 1.751354], [2.733813, 5.22346, 1.751756], [-0.392667, 1.978941, 2.866628], [0.399883, 4.501052, 2.867273], [1.936388, 6.304248, 4.0424], [-1.929445, 3.781412, 4.042495], [-0.399654, 0.549259, 5.108403], [0.406909, 3.072235, 5.108472], [-0.382774, 1.3423, 16.766859], [-4.211085, 3.665678, 16.766391], [-2.711315, 5.629326, 15.467052], [-1.846034, 3.072711, 15.462604], [-0.431968, -0.145343, 14.362773], [0.416209, 7.362501, 14.338509], [-2.728582, 4.165339, 13.254], [-1.937205, 6.695338, 13.22055], [-0.385212, 8.503229, 12.106259], [0.40025, 0.929908, 12.103627], [-2.731016, 2.703212, 10.947521], [-1.94919, 5.221914, 10.954425], [-0.391896, 7.03502, 9.840244], [-4.285517, 4.510361, 9.843346], [-2.74738, 6.31304, 8.66524], [-1.927929, 3.790062, 8.665813], [-0.398582, 0.554294, 7.597249], [0.405753, 8.124854, 7.595768], [-2.746458, 4.865707, 6.354979], [-1.929196, 2.341321, 6.354885]]}, "relaxed_by_dft_angstrom": {"symbols": ["Ru", "Ru", "Ru", "Ru", "Ru", "Ru", "Ru", "Ru", "Ru", "Ru", "Ru", "Ru", "Ru", "Ru", "Ru", "Ru", "Ru", "Ru", "Ru", "Ru", "Ru", "Ru", "Ru", "Ru", "Ru", "Ru", "Ru", "Ru", "Ru", "Ru", "Ru", "Ru", "Ru", "Ru", "Ru", "Ru", "Ru", "Ru", "Ru", "Ru", "Ru", "Ru", "Ru", "Ru", "Ru", "Ru", "Ru", "Ru", "Ru", "Ru", "Ru", "Ru", "Ru", "Ru", "Ru", "Ru", "Ru", "Ru", "Ru", "Ru", "Ru", "Y", "Ru", "Ru", "Ru", "Ru", "Ru", "Ru", "Ru", "Ru", "Ru", "Ru", "Ru", "Ru", "Ru", "Ru", "Ru", "Ru", "Ru", "Ru"], "cell": [[4.682946, 5.046903, 0.0], [-4.682946, 5.046903, 0.0], [0.0, -1.429956, 23.09771]], "positions": [[1.964122, 5.617837, 18.011397], [-1.840185, 3.080397, 18.07083], [-0.425555, -0.136042, 19.171688], [0.420946, 2.338619, 19.117583], [1.94705, 4.180605, 20.298248], [-1.954738, 1.660423, 20.304428], [-0.391599, 3.446757, 21.427134], [0.400921, 0.931596, 21.435212], [-2.730107, 2.723344, 22.578062], [2.738797, 5.242317, 22.574246], [-0.390519, 8.48187, 0.603606], [0.398401, 5.962413, 0.597861], [1.953143, 2.701388, 1.750629], [-1.948236, 5.227336, 1.750122], [-0.390802, 7.027927, 2.865098], [-4.283866, 4.503853, 2.865854], [-2.746981, 6.302024, 4.04008], [2.75233, 3.780826, 4.041786], [-0.400265, 5.596252, 5.112087], [0.406683, 8.120478, 5.109034], [-0.490728, 6.173409, 16.766975], [0.426109, 3.804978, 16.76578], [1.967491, 5.611444, 15.523387], [2.669909, 3.074255, 15.488611], [-0.37535, 4.88628, 14.403488], [0.422403, 2.330535, 14.416502], [1.949969, 4.167633, 13.230364], [-1.95544, 1.647581, 13.224783], [-0.394048, 3.441936, 12.113212], [0.39231, 5.959821, 12.120309], [1.954444, 2.699177, 10.961524], [2.738841, 5.228649, 10.953224], [-0.39015, 1.992009, 9.842576], [0.400681, 4.514696, 9.848078], [1.935256, 6.310305, 8.670422], [2.754518, 3.791319, 8.667686], [-0.398661, 5.60031, 7.599604], [0.405637, 3.077157, 7.596246], [1.936612, 4.866979, 6.355498], [-1.93018, 7.391018, 6.355614], [-2.710254, 5.636412, 18.0679], [2.669476, 3.081169, 18.045502], [-0.376251, 4.896466, 19.131641], [0.409289, 7.369526, 19.193547], [-2.730531, 4.169888, 20.271427], [-1.93443, 6.707862, 20.303051], [4.30179, 3.462464, 21.431955], [0.38948, 5.965182, 21.419836], [1.953429, 2.713601, 22.566865], [-1.950965, 5.24191, 22.57314], [-0.388092, 3.439698, 0.601235], [0.396119, 0.90775, 0.598528], [1.954253, 7.745752, 1.747325], [2.734524, 5.225147, 1.751433], [-0.392214, 1.979962, 2.865608], [0.398435, 4.50033, 2.867988], [1.93496, 6.30566, 4.042389], [-1.928189, 3.782998, 4.043782], [-0.400997, 0.550179, 5.108804], [0.407549, 3.072041, 5.108758], [-0.368591, 1.350799, 16.766522], [-4.234839, 3.677706, 16.767658], [-2.708662, 5.630519, 15.465359], [-1.841886, 3.07351, 15.463247], [-0.425149, -0.144532, 14.363593], [0.410506, 7.360553, 14.343632], [-2.728522, 4.157755, 13.258851], [-1.934444, 6.695616, 13.226133], [-0.382446, 8.504927, 12.107627], [0.402334, 0.927442, 12.104144], [-2.730481, 2.71006, 10.949466], [-1.950274, 5.228638, 10.955195], [-0.392332, 7.034172, 9.840839], [-4.285143, 4.507351, 9.844959], [-2.748245, 6.313737, 8.666709], [-1.930404, 3.791463, 8.668169], [-0.399329, 0.554786, 7.595673], [0.405827, 8.124371, 7.598182], [-2.746838, 4.866881, 6.356371], [-1.930721, 2.344692, 6.351646]]}}, {"cell": "(11-22) twin boundary with one Y", "site": "in place of one Ru, 0.1 Å from site 1, with like sites only 2.50 Å apart, 11 neighbours at 2.58–2.86 Å and the next at 3.53", "energy_from_the_grain_eV": -0.365, "k_mesh": [5, 5, 2], "energy_eV": -469219.6659942844, "stress_GPa": [[-0.78, -0.0591, -0.3622], [-0.0591, -1.8558, 0.3637], [-0.3622, 0.3637, -3.1462]], "total_site_moment_bohr_magnetons": 0.0, "start_made_by": "relaxation in the learned potential PET-OMat", "start_angstrom": {"symbols": ["Ru", "Ru", "Ru", "Ru", "Ru", "Ru", "Ru", "Ru", "Ru", "Ru", "Ru", "Ru", "Ru", "Ru", "Ru", "Ru", "Ru", "Ru", "Ru", "Ru", "Ru", "Ru", "Ru", "Ru", "Ru", "Ru", "Ru", "Ru", "Ru", "Ru", "Ru", "Ru", "Ru", "Ru", "Ru", "Ru", "Ru", "Ru", "Ru", "Ru", "Ru", "Ru", "Ru", "Ru", "Ru", "Ru", "Ru", "Ru", "Ru", "Ru", "Ru", "Ru", "Ru", "Ru", "Ru", "Ru", "Ru", "Ru", "Ru", "Ru", "Ru", "Ru", "Ru", "Ru", "Ru", "Ru", "Ru", "Ru", "Ru", "Ru", "Ru", "Ru", "Ru", "Ru", "Ru", "Ru", "Y", "Ru", "Ru", "Ru"], "cell": [[4.682946, 5.046903, 0.0], [-4.682946, 5.046903, 0.0], [0.0, -1.429956, 23.09771]], "positions": [[1.942293, 5.603128, 18.02407], [-1.931055, 3.080039, 18.023287], [-0.404171, -0.150465, 19.090275], [0.412686, 2.372286, 19.089498], [1.946895, 4.175405, 20.266118], [-1.943845, 1.652737, 20.265784], [-0.391494, 3.458186, 21.379087], [0.388602, 0.933386, 21.378677], [-2.735214, 2.717933, 22.532204], [2.730541, 5.241483, 22.534525], [-0.399389, 8.486163, 0.547219], [0.385709, 5.964627, 0.558413], [1.939357, 2.707967, 1.710357], [-1.958801, 5.230107, 1.709762], [-0.403729, 7.035072, 2.83459], [-4.28497, 4.493201, 2.789004], [-2.764514, 6.304785, 4.015664], [2.709892, 3.76588, 4.002582], [-0.417068, 5.618012, 5.083436], [0.389191, 8.158804, 5.110275], [-0.399141, 6.329638, 16.780386], [0.418161, 3.804514, 16.778126], [1.954064, 5.585543, 15.534987], [2.757113, 3.063519, 15.53535], [-0.394464, 4.876133, 14.466081], [0.425554, 2.35419, 14.47227], [1.968464, 4.152961, 13.284748], [-1.928419, 1.626609, 13.288139], [-0.365469, 3.441273, 12.185651], [0.412467, 5.963307, 12.185363], [1.966127, 2.677887, 11.016347], [2.764034, 5.213122, 10.98824], [-0.381274, 2.024275, 9.952858], [0.410801, 4.515072, 9.921386], [1.917916, 6.301095, 8.74709], [2.72466, 3.730577, 8.744203], [-0.407694, 5.598659, 7.626205], [0.42579, 3.179073, 7.617022], [1.867857, 4.877408, 6.270979], [-1.936838, 7.411995, 6.387281], [-2.740432, 5.603589, 18.023958], [2.752151, 3.080295, 18.023802], [-0.404463, 4.896159, 19.0909], [0.41232, 7.418395, 19.089345], [-2.736789, 4.175727, 20.266098], [-1.944922, 6.698963, 20.266609], [4.291278, 3.455458, 21.377246], [0.390095, 5.979462, 21.378952], [1.944702, 2.718917, 22.535148], [-1.953827, 5.241663, 22.534451], [-0.397071, 3.444074, 0.552104], [0.386821, 0.916961, 0.545084], [1.942654, 7.752143, 1.70433], [2.720633, 5.224036, 1.708307], [-0.394999, 1.991202, 2.801904], [0.381532, 4.507977, 2.832015], [1.91188, 6.30914, 4.0096], [-1.940789, 3.783463, 3.985804], [-0.429404, 0.541059, 4.934771], [0.363261, 3.059187, 5.109128], [-0.399108, 1.281776, 16.780647], [-4.263692, 3.805136, 16.779501], [-2.727278, 5.587277, 15.533787], [-1.925496, 3.062583, 15.533142], [-0.393828, -0.16939, 14.468242], [0.424509, 7.398359, 14.471383], [-2.719654, 4.150536, 13.288608], [-1.929574, 6.674425, 13.27986], [-0.376344, 8.481578, 12.196937], [0.407204, 0.909054, 12.190586], [-2.7049, 2.677363, 11.011065], [-1.925997, 5.200832, 11.019172], [-0.37884, 7.03967, 9.897652], [-4.255626, 4.468937, 9.946452], [-2.656221, 6.308466, 8.753197], [-1.919478, 3.771507, 8.694519], [-0.319939, 0.549751, 7.505707], [0.468316, 8.026066, 7.63978], [-2.65528, 4.862082, 6.293257], [-1.997135, 2.364686, 6.282979]]}, "relaxed_by_dft_angstrom": {"symbols": ["Ru", "Ru", "Ru", "Ru", "Ru", "Ru", "Ru", "Ru", "Ru", "Ru", "Ru", "Ru", "Ru", "Ru", "Ru", "Ru", "Ru", "Ru", "Ru", "Ru", "Ru", "Ru", "Ru", "Ru", "Ru", "Ru", "Ru", "Ru", "Ru", "Ru", "Ru", "Ru", "Ru", "Ru", "Ru", "Ru", "Ru", "Ru", "Ru", "Ru", "Ru", "Ru", "Ru", "Ru", "Ru", "Ru", "Ru", "Ru", "Ru", "Ru", "Ru", "Ru", "Ru", "Ru", "Ru", "Ru", "Ru", "Ru", "Ru", "Ru", "Ru", "Ru", "Ru", "Ru", "Ru", "Ru", "Ru", "Ru", "Ru", "Ru", "Ru", "Ru", "Ru", "Ru", "Ru", "Ru", "Y", "Ru", "Ru", "Ru"], "cell": [[4.682946, 5.046903, 0.0], [-4.682946, 5.046903, 0.0], [0.0, -1.429956, 23.09771]], "positions": [[1.942781, 5.601026, 18.021679], [-1.9324, 3.077961, 18.024128], [-0.40544, -0.152564, 19.090134], [0.414018, 2.371826, 19.089626], [1.949354, 4.173318, 20.266603], [-1.946024, 1.651806, 20.265582], [-0.389823, 3.456985, 21.376498], [0.389091, 0.931734, 21.379334], [-2.735443, 2.719171, 22.533072], [2.731577, 5.240919, 22.534649], [-0.396406, 8.485822, 0.545126], [0.3867, 5.966079, 0.559516], [1.939287, 2.708421, 1.710562], [-1.956215, 5.230475, 1.708464], [-0.405734, 7.039824, 2.831503], [-4.281916, 4.493777, 2.790976], [-2.755202, 6.313569, 4.020764], [2.70844, 3.765352, 3.995984], [-0.418401, 5.614141, 5.080718], [0.388752, 8.1474, 5.11539], [-0.399424, 6.327435, 16.780626], [0.41566, 3.801985, 16.778726], [1.952361, 5.584669, 15.535533], [2.758691, 3.062408, 15.534481], [-0.396127, 4.872861, 14.467544], [0.423664, 2.35679, 14.472968], [1.965946, 4.149823, 13.288482], [-1.928174, 1.623164, 13.289507], [-0.364789, 3.444141, 12.173564], [0.413797, 5.964289, 12.185301], [1.964074, 2.676636, 11.021582], [2.760519, 5.222064, 10.986792], [-0.383526, 2.015537, 9.954485], [0.413191, 4.513248, 9.914414], [1.918223, 6.300425, 8.748116], [2.723382, 3.723469, 8.751519], [-0.404026, 5.5971, 7.609419], [0.42815, 3.184429, 7.617885], [1.883499, 4.884194, 6.272365], [-1.929974, 7.411701, 6.389724], [-2.740681, 5.601041, 18.02184], [2.750253, 3.077798, 18.022059], [-0.406332, 4.892933, 19.092614], [0.412479, 7.414618, 19.089123], [-2.73655, 4.174871, 20.266835], [-1.946246, 6.696326, 20.265639], [4.292375, 3.453027, 21.376549], [0.391829, 5.977626, 21.379187], [1.943372, 2.718108, 22.535123], [-1.951588, 5.241163, 22.533312], [-0.393754, 3.438914, 0.548903], [0.38792, 0.917163, 0.547958], [1.942404, 7.757908, 1.705455], [2.723065, 5.222548, 1.711129], [-0.393215, 1.988804, 2.807612], [0.385275, 4.510337, 2.832936], [1.914302, 6.313823, 4.012116], [-1.943397, 3.780752, 3.977623], [-0.431713, 0.533987, 4.931931], [0.361336, 3.070676, 5.122502], [-0.399995, 1.279448, 16.780295], [-4.264804, 3.801355, 16.781515], [-2.730145, 5.58744, 15.533445], [-1.925765, 3.065122, 15.531581], [-0.395688, -0.162412, 14.468558], [0.421397, 7.39877, 14.475726], [-2.722178, 4.151373, 13.289765], [-1.930008, 6.678704, 13.277674], [-0.378859, 8.476453, 12.19761], [0.4032, 0.90072, 12.193573], [-2.702988, 2.675985, 11.010384], [-1.931225, 5.200218, 11.023109], [-0.386242, 7.043045, 9.894068], [-4.261462, 4.47169, 9.943301], [-2.648049, 6.308905, 8.767051], [-1.921909, 3.778648, 8.677711], [-0.325457, 0.549078, 7.507554], [0.466089, 8.025859, 7.646261], [-2.664309, 4.870076, 6.278596], [-1.987963, 2.387841, 6.292001]]}}, {"cell": "(11-22) twin boundary with one Y", "site": "in place of one Ru, 0.0 Å from site 2, with like sites only 2.65 Å apart, 12 neighbours at 2.72–2.85 Å and the next at 3.68", "energy_from_the_grain_eV": -0.1, "k_mesh": [5, 5, 2], "energy_eV": -469219.40109301877, "stress_GPa": [[-0.9258, 0.0105, 0.1324], [0.0105, -2.1564, 0.0201], [0.1324, 0.0201, -3.1379]], "total_site_moment_bohr_magnetons": 0.0, "start_made_by": "relaxation in the learned potential PET-OMat", "start_angstrom": {"symbols": ["Ru", "Ru", "Ru", "Ru", "Ru", "Ru", "Ru", "Ru", "Ru", "Ru", "Ru", "Ru", "Ru", "Ru", "Ru", "Ru", "Ru", "Ru", "Ru", "Ru", "Ru", "Ru", "Ru", "Ru", "Ru", "Ru", "Ru", "Ru", "Ru", "Ru", "Ru", "Ru", "Ru", "Ru", "Ru", "Ru", "Ru", "Ru", "Ru", "Ru", "Ru", "Ru", "Ru", "Ru", "Ru", "Ru", "Ru", "Ru", "Ru", "Ru", "Ru", "Ru", "Ru", "Ru", "Ru", "Ru", "Ru", "Y", "Ru", "Ru", "Ru", "Ru", "Ru", "Ru", "Ru", "Ru", "Ru", "Ru", "Ru", "Ru", "Ru", "Ru", "Ru", "Ru", "Ru", "Ru", "Ru", "Ru", "Ru", "Ru"], "cell": [[4.682946, 5.046903, 0.0], [-4.682946, 5.046903, 0.0], [0.0, -1.429956, 23.09771]], "positions": [[1.94122, 5.59842, 18.005442], [-1.932722, 3.075692, 18.004328], [-0.403826, -0.156713, 19.071891], [0.413385, 2.366057, 19.071975], [1.950929, 4.167982, 20.245798], [-1.93988, 1.646657, 20.245783], [-0.386064, 3.447558, 21.361333], [0.393792, 0.926599, 21.364154], [-2.723083, 2.705717, 22.507312], [2.747305, 5.229552, 22.500122], [-0.385364, 8.474823, 0.536616], [0.388189, 5.943528, 0.538453], [1.970086, 2.706027, 1.698154], [-1.928991, 5.259344, 1.641635], [-0.373387, 7.03103, 2.849376], [-4.332235, 4.502659, 2.801735], [-2.744259, 6.393065, 4.034471], [2.774199, 3.787439, 4.020618], [-0.305333, 5.692208, 5.161592], [0.321705, 8.169937, 5.163185], [-0.405449, 6.3271, 16.760052], [0.41207, 3.802982, 16.760733], [1.941654, 5.590088, 15.516853], [2.746085, 3.067239, 15.517516], [-0.407543, 4.879484, 14.449865], [0.410931, 2.355169, 14.450279], [1.948807, 4.156273, 13.271013], [-1.945609, 1.632214, 13.270858], [-0.391614, 3.443339, 12.164759], [0.392979, 5.965486, 12.166457], [1.948535, 2.695424, 11.0016], [2.733618, 5.216525, 11.001866], [-0.393819, 1.974976, 9.891653], [0.394015, 4.502985, 9.892987], [1.931986, 6.298967, 8.730365], [2.750632, 3.788825, 8.724024], [-0.423648, 5.58516, 7.63575], [0.391629, 3.072708, 7.630653], [1.959931, 4.867734, 6.395727], [-1.912931, 7.384913, 6.364335], [-2.74112, 5.599336, 18.007057], [2.751002, 3.07566, 18.004743], [-0.40444, 4.889771, 19.075258], [0.412154, 7.413378, 19.073182], [-2.732705, 4.170738, 20.244696], [-1.940211, 6.692849, 20.250507], [4.298758, 3.447538, 21.36881], [0.398409, 5.971247, 21.359794], [1.954808, 2.714204, 22.51855], [-1.946977, 5.240811, 22.515513], [-0.386333, 3.432266, 0.563209], [0.407473, 0.901784, 0.529647], [1.940717, 7.712114, 1.636223], [2.747854, 5.241214, 1.71532], [-0.32728, 1.934868, 2.78771], [0.448122, 4.521767, 2.798464], [1.916379, 6.225045, 4.016812], [-1.923315, 3.784053, 4.08402], [-0.395404, 0.590059, 5.089521], [0.496027, 3.060449, 5.167731], [-0.405743, 1.280173, 16.761145], [-4.270287, 3.803225, 16.76072], [-2.7408, 5.59053, 15.517908], [-1.937299, 3.066716, 15.517295], [-0.4072, -0.167421, 14.449191], [0.410922, 7.401774, 14.449652], [-2.734829, 4.155663, 13.271265], [-1.946708, 6.678892, 13.269958], [-0.390639, 8.488905, 12.166077], [0.392787, 0.919384, 12.165145], [-2.732428, 2.695867, 11.003103], [-1.948746, 5.219754, 11.00788], [-0.395496, 7.027591, 9.894126], [-4.288496, 4.501635, 9.893557], [-2.745826, 6.316223, 8.722416], [-1.934231, 3.782899, 8.723939], [-0.398838, 0.535206, 7.638724], [0.415509, 8.103621, 7.647894], [-2.79015, 4.915968, 6.478298], [-1.936444, 2.31322, 6.497191]]}, "relaxed_by_dft_angstrom": {"symbols": ["Ru", "Ru", "Ru", "Ru", "Ru", "Ru", "Ru", "Ru", "Ru", "Ru", "Ru", "Ru", "Ru", "Ru", "Ru", "Ru", "Ru", "Ru", "Ru", "Ru", "Ru", "Ru", "Ru", "Ru", "Ru", "Ru", "Ru", "Ru", "Ru", "Ru", "Ru", "Ru", "Ru", "Ru", "Ru", "Ru", "Ru", "Ru", "Ru", "Ru", "Ru", "Ru", "Ru", "Ru", "Ru", "Ru", "Ru", "Ru", "Ru", "Ru", "Ru", "Ru", "Ru", "Ru", "Ru", "Ru", "Ru", "Y", "Ru", "Ru", "Ru", "Ru", "Ru", "Ru", "Ru", "Ru", "Ru", "Ru", "Ru", "Ru", "Ru", "Ru", "Ru", "Ru", "Ru", "Ru", "Ru", "Ru", "Ru", "Ru"], "cell": [[4.682946, 5.046903, 0.0], [-4.682946, 5.046903, 0.0], [0.0, -1.429956, 23.09771]], "positions": [[1.94407, 5.593881, 18.003172], [-1.9327, 3.072321, 18.004147], [-0.403877, -0.163244, 19.070008], [0.413549, 2.361263, 19.071302], [1.952046, 4.162041, 20.243], [-1.93899, 1.648866, 20.24713], [-0.38351, 3.438713, 21.358427], [0.396174, 0.919772, 21.362159], [-2.721652, 2.697325, 22.504758], [2.751725, 5.224517, 22.497431], [-0.379341, 8.468797, 0.540609], [0.386779, 5.934426, 0.541062], [1.970277, 2.701474, 1.702291], [-1.930352, 5.252225, 1.643234], [-0.369491, 7.03324, 2.855211], [-4.321324, 4.498713, 2.801504], [-2.73096, 6.39127, 4.040447], [2.775666, 3.793603, 4.017877], [-0.314019, 5.689631, 5.152226], [0.31989, 8.16474, 5.170465], [-0.403875, 6.326593, 16.75933], [0.411453, 3.80188, 16.758051], [1.940368, 5.592348, 15.51601], [2.746799, 3.070968, 15.518043], [-0.407945, 4.883489, 14.451447], [0.411738, 2.358923, 14.450237], [1.949375, 4.158416, 13.270355], [-1.947114, 1.635195, 13.271162], [-0.392024, 3.444245, 12.16516], [0.391957, 5.966852, 12.166605], [1.945982, 2.699391, 11.001377], [2.732882, 5.220614, 11.001155], [-0.394287, 1.983528, 9.896647], [0.395188, 4.512437, 9.891644], [1.9332, 6.303308, 8.72416], [2.747986, 3.794764, 8.728243], [-0.41908, 5.598642, 7.637654], [0.377086, 3.082009, 7.634353], [1.955032, 4.870981, 6.393577], [-1.918818, 7.386764, 6.371647], [-2.739882, 5.59661, 18.006346], [2.750693, 3.072359, 18.003395], [-0.404316, 4.887677, 19.076972], [0.414874, 7.406067, 19.075323], [-2.729378, 4.166668, 20.243467], [-1.937289, 6.684321, 20.249833], [4.298995, 3.450682, 21.371009], [0.39988, 5.969701, 21.359016], [1.953711, 2.714083, 22.515765], [-1.944054, 5.246343, 22.523237], [-0.385775, 3.434328, 0.567901], [0.407515, 0.89386, 0.526202], [1.947666, 7.707727, 1.634522], [2.748568, 5.240952, 1.71671], [-0.330548, 1.927882, 2.790663], [0.441234, 4.513889, 2.801299], [1.916266, 6.224134, 4.010245], [-1.933921, 3.768754, 4.080744], [-0.399642, 0.57948, 5.09698], [0.502758, 3.044591, 5.171391], [-0.404858, 1.28027, 16.761578], [-4.270431, 3.803602, 16.758806], [-2.740196, 5.594132, 15.518127], [-1.9376, 3.06963, 15.516037], [-0.407608, -0.164257, 14.450061], [0.410822, 7.405717, 14.449031], [-2.735676, 4.159726, 13.270557], [-1.947785, 6.681935, 13.268071], [-0.39032, 8.490623, 12.166185], [0.391802, 0.923378, 12.163643], [-2.735529, 2.701764, 11.001286], [-1.948833, 5.222091, 11.008343], [-0.397689, 7.03657, 9.893352], [-4.290991, 4.510854, 9.895203], [-2.748457, 6.320231, 8.716813], [-1.934757, 3.79162, 8.720192], [-0.402424, 0.53941, 7.637424], [0.416501, 8.114239, 7.648983], [-2.778954, 4.921094, 6.470328], [-1.947333, 2.316487, 6.495211]]}}, {"cell": "clean Σ7(0001) twist boundary", "k_mesh": [5, 5, 1], "energy_eV": -494812.4085025816, "stress_GPa": [[0.6578, 0.0154, 0.0758], [0.0154, 0.58, 0.4806], [0.0758, 0.4806, -0.583]], "total_site_moment_bohr_magnetons": 0.0, "start_made_by": "relaxation in the learned potential PET-OMat", "start_angstrom": {"symbols": ["Ru", "Ru", "Ru", "Ru", "Ru", "Ru", "Ru", "Ru", "Ru", "Ru", "Ru", "Ru", "Ru", "Ru", "Ru", "Ru", "Ru", "Ru", "Ru", "Ru", "Ru", "Ru", "Ru", "Ru", "Ru", "Ru", "Ru", "Ru", "Ru", "Ru", "Ru", "Ru", "Ru", "Ru", "Ru", "Ru", "Ru", "Ru", "Ru", "Ru", "Ru", "Ru", "Ru", "Ru", "Ru", "Ru", "Ru", "Ru", "Ru", "Ru", "Ru", "Ru", "Ru", "Ru", "Ru", "Ru", "Ru", "Ru", "Ru", "Ru", "Ru", "Ru", "Ru", "Ru", "Ru", "Ru", "Ru", "Ru", "Ru", "Ru", "Ru", "Ru", "Ru", "Ru", "Ru", "Ru", "Ru", "Ru", "Ru", "Ru", "Ru", "Ru", "Ru", "Ru"], "cell": [[6.75925, 2.341473, 0.0], [1.35185, 7.024419, 0.0], [0.225308, 2.809767, 25.827049]], "positions": [[0.902868, 3.211576, 22.634739], [6.273424, 4.771866, 20.570507], [2.272997, 5.568204, 22.641307], [0.995891, 4.755861, 20.528429], [3.634771, 7.895809, 22.659712], [2.262351, 7.191777, 20.583], [4.953037, 10.230827, 22.644286], [3.587868, 9.466134, 20.482817], [4.951775, 5.563034, 22.679891], [3.578474, 4.743721, 20.551294], [6.321469, 7.865378, 22.657082], [4.992962, 7.099325, 20.512741], [7.659033, 10.244788, 22.645814], [6.302421, 9.418321, 20.603267], [0.686711, 0.401295, 1.081702], [7.665914, 11.79725, 24.779835], [2.037118, 2.747386, 1.080806], [0.915997, 4.772589, 24.774962], [3.38613, 5.085299, 1.077103], [2.259016, 7.119687, 24.779676], [4.741876, 7.427949, 1.081066], [3.609691, 9.457248, 24.762253], [4.742724, 2.742212, 1.099537], [3.611227, 4.769961, 24.778631], [6.094287, 5.078427, 1.082655], [4.96678, 7.113478, 24.78574], [7.437415, 7.425723, 1.085965], [6.316775, 9.451075, 24.780367], [2.073836, 7.429092, 5.292091], [7.447708, 8.988986, 3.225661], [2.058842, 2.777042, 5.256673], [0.695641, 1.953935, 3.215358], [3.355308, 5.101786, 5.345286], [2.030174, 4.332796, 3.208727], [4.771797, 7.448068, 5.310386], [3.399852, 6.637977, 3.18046], [4.764372, 2.740607, 5.386003], [3.401707, 1.964692, 3.215275], [6.095573, 5.000514, 5.281654], [4.718445, 4.304192, 3.206577], [7.356886, 7.44464, 5.325313], [6.078654, 6.628881, 3.219114], [1.527866, 5.028132, 16.110754], [6.664718, 7.181141, 18.223745], [4.035603, 4.066397, 16.116173], [2.498455, 3.848061, 18.25843], [7.931295, 10.066205, 16.132493], [6.378504, 9.893301, 18.171444], [3.668701, 6.715937, 16.137154], [2.118374, 6.446765, 18.192878], [6.184978, 5.710265, 16.138042], [4.672639, 5.524188, 18.300774], [3.288831, 9.412189, 16.096887], [0.430285, 2.116533, 18.216664], [5.777623, 8.407314, 16.131516], [4.251338, 8.155354, 18.227038], [1.547048, 5.052375, 11.862162], [6.749485, 7.171768, 13.999498], [4.0543, 4.053639, 11.860983], [2.508498, 3.827598, 13.985798], [7.913766, 10.072383, 11.869683], [6.371462, 9.851587, 13.999765], [3.662779, 6.722991, 11.852136], [2.12053, 6.497933, 13.99763], [6.176185, 5.726581, 11.863688], [4.634583, 5.501326, 14.008517], [1.924368, 2.37216, 11.861516], [0.383234, 2.151433, 13.992624], [5.788143, 8.395804, 11.874574], [4.242523, 8.169536, 14.001038], [1.635983, 5.043784, 7.643166], [6.769664, 7.19568, 9.746989], [4.04586, 4.058929, 7.639888], [2.518893, 3.815795, 9.731402], [7.87046, 10.105978, 7.635613], [5.010824, 2.811502, 9.765272], [3.630803, 6.701983, 7.554616], [2.112703, 6.516207, 9.725546], [6.170389, 5.782035, 7.66414], [4.627182, 5.50647, 9.725727], [1.912656, 2.330351, 7.690208], [0.361871, 2.15711, 9.729363], [5.796156, 8.373907, 7.608014], [4.259148, 8.157594, 9.742872]]}, "relaxed_by_dft_angstrom": {"symbols": ["Ru", "Ru", "Ru", "Ru", "Ru", "Ru", "Ru", "Ru", "Ru", "Ru", "Ru", "Ru", "Ru", "Ru", "Ru", "Ru", "Ru", "Ru", "Ru", "Ru", "Ru", "Ru", "Ru", "Ru", "Ru", "Ru", "Ru", "Ru", "Ru", "Ru", "Ru", "Ru", "Ru", "Ru", "Ru", "Ru", "Ru", "Ru", "Ru", "Ru", "Ru", "Ru", "Ru", "Ru", "Ru", "Ru", "Ru", "Ru", "Ru", "Ru", "Ru", "Ru", "Ru", "Ru", "Ru", "Ru", "Ru", "Ru", "Ru", "Ru", "Ru", "Ru", "Ru", "Ru", "Ru", "Ru", "Ru", "Ru", "Ru", "Ru", "Ru", "Ru", "Ru", "Ru", "Ru", "Ru", "Ru", "Ru", "Ru", "Ru", "Ru", "Ru", "Ru", "Ru"], "cell": [[6.75925, 2.341473, 0.0], [1.35185, 7.024419, 0.0], [0.225308, 2.809767, 25.827049]], "positions": [[0.908792, 3.205476, 22.630252], [6.289533, 4.764894, 20.567296], [2.272858, 5.557547, 22.635755], [0.986373, 4.737231, 20.539075], [3.629604, 7.889319, 22.662644], [2.272736, 7.161603, 20.574546], [4.957556, 10.221301, 22.638516], [3.597254, 9.46409, 20.501941], [4.958827, 5.553173, 22.67764], [3.583399, 4.739599, 20.54551], [6.322589, 7.866634, 22.65319], [4.987436, 7.086538, 20.51908], [7.662405, 10.235023, 22.640287], [6.300674, 9.409823, 20.586335], [0.688528, 0.401273, 1.095444], [7.66629, 11.79822, 24.766783], [2.039298, 2.750667, 1.087625], [0.918363, 4.769259, 24.771678], [3.388663, 5.08893, 1.098839], [2.262864, 7.117142, 24.771539], [4.740085, 7.43395, 1.097937], [3.609862, 9.453592, 24.751876], [4.745325, 2.746498, 1.110454], [3.615456, 4.765013, 24.762643], [6.093595, 5.081548, 1.091955], [4.967098, 7.110065, 24.763826], [7.437149, 7.429977, 1.088748], [6.317033, 9.448626, 24.774463], [2.062757, 7.436791, 5.297872], [7.445714, 8.995305, 3.231039], [2.064392, 2.788939, 5.275507], [0.695929, 1.963811, 3.220875], [3.366294, 5.114991, 5.339251], [2.032436, 4.332841, 3.21257], [4.76922, 7.453279, 5.315918], [3.395908, 6.647746, 3.182224], [4.759841, 2.743291, 5.36512], [3.399234, 1.97564, 3.221279], [6.088373, 5.031912, 5.288662], [4.727035, 4.310366, 3.203161], [7.369325, 7.462649, 5.316503], [6.082201, 6.64078, 3.224191], [1.530126, 5.043136, 16.115482], [6.673588, 7.184978, 18.225622], [4.039669, 4.070057, 16.118487], [2.489797, 3.851593, 18.252466], [7.925754, 10.073951, 16.134712], [6.375124, 9.906801, 18.189666], [3.66809, 6.725406, 16.140739], [2.125283, 6.468551, 18.201953], [6.18271, 5.722132, 16.143165], [4.661313, 5.544233, 18.273199], [3.285354, 9.416169, 16.100107], [0.416734, 2.141605, 18.21412], [5.780229, 8.416187, 16.133762], [4.257736, 8.169572, 18.232619], [1.549224, 5.049625, 11.85374], [6.744457, 7.173854, 14.006943], [4.054473, 4.050647, 11.844917], [2.507241, 3.82872, 14.003605], [7.910844, 10.067573, 11.860994], [6.368734, 9.854477, 14.011397], [3.661501, 6.720672, 11.840802], [2.120823, 6.497823, 14.005657], [6.172593, 5.725614, 11.855891], [4.633011, 5.502563, 14.019895], [1.923936, 2.368489, 11.849815], [0.383732, 2.155296, 13.99988], [5.786143, 8.393932, 11.855855], [4.23963, 8.171379, 14.016644], [1.622238, 5.03875, 7.640122], [6.764555, 7.179211, 9.741753], [4.036976, 4.044691, 7.632622], [2.513121, 3.805672, 9.728886], [7.878681, 10.081303, 7.640669], [5.010843, 2.807336, 9.762901], [3.637635, 6.68282, 7.584277], [2.112224, 6.502581, 9.719521], [6.159208, 5.759993, 7.656279], [4.624528, 5.495915, 9.721134], [1.912095, 2.314523, 7.671173], [0.364678, 2.149043, 9.725783], [5.803502, 8.370088, 7.613211], [4.252063, 8.153317, 9.739669]]}}, {"cell": "Σ7(0001) twist boundary with one Y", "site": "in place of one Ru, 0.2 Å from site 2, 10 neighbours at 2.48–2.87 Å and the next at 3.24", "energy_from_the_grain_eV": -1.168, "k_mesh": [5, 5, 1], "energy_eV": -492781.26332538965, "stress_GPa": [[-1.8688, 0.0088, 0.0934], [0.0088, -2.0242, 0.003], [0.0934, 0.003, -3.6382]], "total_site_moment_bohr_magnetons": 0.0, "start_made_by": "relaxation in the learned potential PET-OMat", "start_angstrom": {"symbols": ["Ru", "Ru", "Ru", "Ru", "Ru", "Ru", "Ru", "Ru", "Ru", "Ru", "Ru", "Ru", "Ru", "Ru", "Ru", "Ru", "Ru", "Ru", "Ru", "Ru", "Ru", "Ru", "Ru", "Ru", "Ru", "Ru", "Ru", "Ru", "Ru", "Ru", "Ru", "Ru", "Ru", "Ru", "Ru", "Ru", "Ru", "Ru", "Ru", "Ru", "Ru", "Ru", "Ru", "Ru", "Ru", "Ru", "Ru", "Ru", "Ru", "Ru", "Ru", "Ru", "Ru", "Ru", "Ru", "Ru", "Ru", "Ru", "Ru", "Ru", "Ru", "Ru", "Ru", "Ru", "Ru", "Ru", "Ru", "Ru", "Ru", "Ru", "Ru", "Ru", "Ru", "Ru", "Ru", "Ru", "Ru", "Ru", "Ru", "Ru", "Y", "Ru", "Ru", "Ru"], "cell": [[6.75925, 2.341473, 0.0], [1.35185, 7.024419, 0.0], [0.225308, 2.809767, 25.827049]], "positions": [[0.843306, 3.029417, 22.632703], [6.213515, 4.579534, 20.542232], [2.219858, 5.377119, 22.638579], [0.932801, 4.560478, 20.572396], [3.568506, 7.736295, 22.652913], [2.219741, 6.954891, 20.604458], [4.909303, 10.056767, 22.627173], [3.543791, 9.334419, 20.498287], [4.91635, 5.392247, 22.666971], [3.562264, 4.602881, 20.549596], [6.269747, 7.703806, 22.651778], [4.912828, 6.972823, 20.536377], [7.595347, 10.063864, 22.632723], [6.231031, 9.227657, 20.551208], [0.634976, 0.215898, 1.078611], [7.611137, 11.627241, 24.756653], [1.984042, 2.575397, 1.066375], [0.862141, 4.597113, 24.763926], [3.339361, 4.928464, 1.077615], [2.206696, 6.948476, 24.759977], [4.687738, 7.253149, 1.07186], [3.554899, 9.288528, 24.738326], [4.698049, 2.586684, 1.07876], [3.56462, 4.597548, 24.747659], [6.027177, 4.916425, 1.065603], [4.907759, 6.944981, 24.745659], [7.373092, 7.263966, 1.066059], [6.261667, 9.279885, 24.752014], [2.002634, 7.252577, 5.325367], [7.38668, 8.820279, 3.2196], [1.986454, 2.58343, 5.015488], [0.576887, 1.75734, 3.145683], [3.264298, 4.935122, 5.337163], [1.972824, 4.199539, 3.142707], [4.734225, 7.321506, 5.346617], [3.353871, 6.481015, 3.20106], [4.66887, 2.60081, 5.303196], [3.393645, 1.776124, 3.145155], [6.060043, 4.863796, 5.347998], [4.68157, 4.160276, 3.196221], [7.378688, 7.245266, 5.318079], [6.026047, 6.463228, 3.206965], [1.587665, 5.211663, 16.153643], [6.744543, 7.358393, 18.264781], [4.094075, 4.224489, 16.147205], [2.511645, 3.980684, 18.265325], [7.978523, 10.253478, 16.154155], [6.462496, 10.107658, 18.239825], [3.739733, 6.89477, 16.156065], [2.193245, 6.656768, 18.191502], [6.236851, 5.900157, 16.169906], [4.699554, 5.66515, 18.277857], [3.352425, 9.57078, 16.123782], [0.460538, 2.336622, 18.220724], [5.848671, 8.594946, 16.155576], [4.339321, 8.313019, 18.248081], [1.606473, 5.23385, 11.904885], [6.809339, 7.343245, 14.042523], [4.119887, 4.218588, 11.895921], [2.562601, 3.995695, 14.038131], [7.959899, 10.236021, 11.906228], [6.424933, 10.02337, 14.040503], [3.720658, 6.889146, 11.903723], [2.181278, 6.672288, 14.03698], [6.2302, 5.900101, 11.907659], [4.692668, 5.667775, 14.057706], [1.987209, 2.544746, 11.866004], [0.447897, 2.328748, 14.03569], [5.856451, 8.559611, 11.894602], [4.303196, 8.344272, 14.041141], [1.61339, 5.33531, 7.657625], [6.850429, 7.314533, 9.786374], [4.237743, 4.258083, 7.627787], [2.579914, 4.028024, 9.817469], [7.873852, 10.187755, 7.663758], [5.042979, 2.966414, 9.786825], [3.704003, 6.741706, 7.664561], [2.174138, 6.707239, 9.78292], [6.11934, 5.968849, 7.634253], [4.68796, 5.664132, 9.784961], [1.988248, 2.536707, 7.446444], [0.402544, 2.319344, 9.815606], [5.945421, 8.491809, 7.659148], [4.320763, 8.309146, 9.816387]]}, "relaxed_by_dft_angstrom": {"symbols": ["Ru", "Ru", "Ru", "Ru", "Ru", "Ru", "Ru", "Ru", "Ru", "Ru", "Ru", "Ru", "Ru", "Ru", "Ru", "Ru", "Ru", "Ru", "Ru", "Ru", "Ru", "Ru", "Ru", "Ru", "Ru", "Ru", "Ru", "Ru", "Ru", "Ru", "Ru", "Ru", "Ru", "Ru", "Ru", "Ru", "Ru", "Ru", "Ru", "Ru", "Ru", "Ru", "Ru", "Ru", "Ru", "Ru", "Ru", "Ru", "Ru", "Ru", "Ru", "Ru", "Ru", "Ru", "Ru", "Ru", "Ru", "Ru", "Ru", "Ru", "Ru", "Ru", "Ru", "Ru", "Ru", "Ru", "Ru", "Ru", "Ru", "Ru", "Ru", "Ru", "Ru", "Ru", "Ru", "Ru", "Ru", "Ru", "Ru", "Ru", "Y", "Ru", "Ru", "Ru"], "cell": [[6.75925, 2.341473, 0.0], [1.35185, 7.024419, 0.0], [0.225308, 2.809767, 25.827049]], "positions": [[0.848957, 3.1522, 22.626976], [6.222968, 4.710672, 20.557371], [2.21737, 5.508573, 22.631129], [0.935817, 4.687828, 20.554247], [3.569754, 7.845119, 22.651482], [2.208714, 7.122752, 20.582237], [4.898952, 10.175563, 22.630256], [3.540113, 9.427723, 20.483374], [4.906504, 5.502637, 22.670674], [3.540741, 4.712294, 20.54802], [6.268624, 7.818238, 22.643833], [4.929174, 7.052939, 20.531528], [7.595459, 10.185006, 22.63007], [6.217047, 9.350047, 20.575281], [0.635346, 0.331426, 1.067656], [7.609671, 11.74421, 24.753098], [1.981476, 2.690491, 1.05938], [0.860483, 4.713376, 24.762802], [3.341033, 5.038502, 1.069489], [2.204181, 7.067663, 24.756606], [4.685673, 7.365395, 1.06881], [3.555845, 9.402964, 24.734891], [4.696592, 2.69702, 1.083275], [3.563023, 4.712963, 24.751421], [6.029015, 5.028574, 1.062279], [4.907716, 7.057464, 24.746773], [7.369656, 7.378549, 1.056972], [6.260322, 9.392781, 24.755435], [2.008412, 7.358344, 5.288646], [7.390333, 8.931104, 3.207839], [1.983055, 2.741433, 5.032089], [0.595871, 1.873535, 3.155906], [3.283022, 5.036454, 5.357383], [1.973598, 4.306965, 3.134755], [4.725783, 7.399485, 5.323313], [3.348922, 6.58235, 3.180175], [4.682216, 2.681963, 5.336489], [3.378001, 1.886033, 3.156834], [6.054707, 4.964285, 5.307827], [4.668766, 4.256546, 3.191179], [7.343432, 7.387429, 5.327278], [6.028347, 6.577445, 3.209546], [1.587432, 5.092724, 16.152117], [6.729052, 7.237686, 18.243474], [4.098296, 4.117176, 16.153018], [2.543026, 3.887711, 18.267381], [7.990124, 10.127259, 16.162524], [6.45791, 9.978384, 18.217778], [3.734166, 6.782081, 16.167153], [2.200266, 6.507745, 18.212362], [6.242084, 5.77489, 16.174176], [4.711084, 5.573469, 18.292724], [3.347268, 9.463417, 16.108825], [0.473795, 2.197639, 18.23961], [5.843093, 8.47504, 16.164592], [4.326333, 8.223296, 18.260185], [1.606108, 5.12439, 11.905386], [6.808935, 7.231214, 14.036535], [4.127833, 4.109386, 11.900918], [2.567584, 3.88473, 14.037119], [7.962051, 10.123934, 11.908425], [6.427683, 9.908248, 14.037119], [3.714149, 6.774596, 11.901126], [2.180776, 6.558181, 14.031761], [6.229968, 5.791921, 11.918007], [4.691357, 5.556845, 14.062628], [1.981299, 2.436223, 11.871408], [0.4431, 2.211993, 14.037645], [5.853703, 8.449884, 11.907098], [4.302563, 8.227952, 14.045355], [1.62716, 5.195108, 7.68284], [6.843496, 7.226837, 9.790983], [4.210145, 4.159437, 7.64623], [2.584941, 3.911847, 9.827775], [7.864789, 10.089169, 7.650437], [5.042303, 2.853893, 9.792899], [3.70067, 6.616442, 7.608382], [2.176702, 6.605227, 9.761836], [6.148205, 5.853822, 7.691161], [4.68476, 5.564147, 9.787585], [2.006097, 2.369473, 7.483037], [0.398984, 2.214833, 9.817537], [5.971809, 8.378277, 7.621227], [4.325385, 8.20848, 9.829032]]}}, {"cell": "Σ7(0001) twist boundary with one Y", "site": "in place of one Ru, 0.2 Å from site 11, 13 neighbours at 2.70–3.31 Å and the next at 3.82", "energy_from_the_grain_eV": -0.986, "k_mesh": [5, 5, 1], "energy_eV": -492781.06861398485, "stress_GPa": [[-1.7891, -0.1901, 0.048], [-0.1901, -2.2074, 0.2217], [0.048, 0.2217, -3.9635]], "total_site_moment_bohr_magnetons": 0.0, "start_made_by": "relaxation in the learned potential PET-OMat", "start_angstrom": {"symbols": ["Ru", "Ru", "Ru", "Ru", "Ru", "Ru", "Ru", "Ru", "Ru", "Ru", "Ru", "Ru", "Ru", "Ru", "Ru", "Ru", "Ru", "Ru", "Ru", "Ru", "Ru", "Ru", "Ru", "Ru", "Ru", "Ru", "Ru", "Ru", "Ru", "Ru", "Ru", "Ru", "Ru", "Ru", "Ru", "Ru", "Ru", "Ru", "Ru", "Ru", "Ru", "Ru", "Ru", "Ru", "Ru", "Ru", "Ru", "Ru", "Ru", "Ru", "Ru", "Ru", "Ru", "Ru", "Ru", "Ru", "Ru", "Ru", "Ru", "Ru", "Ru", "Ru", "Ru", "Ru", "Ru", "Ru", "Ru", "Ru", "Ru", "Ru", "Ru", "Ru", "Ru", "Ru", "Ru", "Ru", "Ru", "Ru", "Ru", "Ru", "Ru", "Ru", "Y", "Ru"], "cell": [[6.75925, 2.341473, 0.0], [1.35185, 7.024419, 0.0], [0.225308, 2.809767, 25.827049]], "positions": [[1.037795, 3.135464, 22.626365], [6.409855, 4.694203, 20.589215], [2.403982, 5.472799, 22.623995], [1.092962, 4.672911, 20.532888], [3.763902, 7.820088, 22.670237], [2.435225, 7.056263, 20.581825], [5.103867, 10.137218, 22.625359], [3.732145, 9.431398, 20.54854], [5.084441, 5.482034, 22.664394], [3.711904, 4.640343, 20.522098], [6.447223, 7.793315, 22.661738], [5.091149, 7.022616, 20.519521], [7.806303, 10.150449, 22.632055], [6.477527, 9.319327, 20.575831], [0.816064, 0.328789, 1.073644], [7.797748, 11.720857, 24.75136], [2.172547, 2.671819, 1.067529], [1.0521, 4.692592, 24.751849], [3.515552, 5.009297, 1.08192], [2.398196, 7.037077, 24.755986], [4.872271, 7.356483, 1.063107], [3.741459, 9.380135, 24.743966], [4.874372, 2.66975, 1.080577], [3.74735, 4.686965, 24.740495], [6.230917, 5.002296, 1.069898], [5.098371, 7.032548, 24.753227], [7.573917, 7.351407, 1.056135], [6.45334, 9.371649, 24.757028], [2.132539, 7.368631, 5.293724], [7.581047, 8.913967, 3.190613], [2.221263, 2.687299, 5.30037], [0.83333, 1.893689, 3.202689], [3.477111, 5.05868, 5.304283], [2.160125, 4.237792, 3.199748], [4.842575, 7.280834, 5.205988], [3.507943, 6.58369, 3.136026], [4.891779, 2.77256, 5.203638], [3.519077, 1.889682, 3.181352], [6.216157, 4.990995, 5.277632], [4.859927, 4.254261, 3.167124], [7.52581, 7.361105, 5.246094], [6.224601, 6.559678, 3.159325], [1.409757, 5.116635, 16.135162], [6.578015, 7.264496, 18.270347], [3.909749, 4.145818, 16.133943], [2.37172, 3.903959, 18.278803], [7.77855, 10.149962, 16.16444], [6.222108, 9.986331, 18.223559], [3.529898, 6.79816, 16.17191], [1.953224, 6.559152, 18.217857], [6.058111, 5.809303, 16.173166], [4.536642, 5.638168, 18.24221], [3.172067, 9.485943, 16.136003], [0.293807, 2.22995, 18.202887], [5.655834, 8.489389, 16.168101], [4.135831, 8.203356, 18.280282], [1.434521, 5.126869, 11.902544], [6.617083, 7.253505, 14.045852], [3.92602, 4.137178, 11.896862], [2.381506, 3.900637, 14.03786], [7.793669, 10.137368, 11.922826], [6.236883, 9.926662, 14.046919], [3.523188, 6.788409, 11.897259], [1.987343, 6.57393, 14.042398], [6.037851, 5.79725, 11.917831], [4.505717, 5.583672, 14.051213], [1.795971, 2.454743, 11.909338], [0.257825, 2.230365, 14.045515], [5.65621, 8.470575, 11.879513], [4.115683, 8.243949, 14.05658], [1.558168, 5.095743, 7.648217], [6.654875, 7.216091, 9.843835], [3.933585, 4.177205, 7.684255], [2.404601, 3.874517, 9.7642], [7.863796, 10.213935, 7.62066], [4.914334, 2.91607, 9.851791], [3.481302, 6.70082, 7.563352], [1.974209, 6.573994, 9.738055], [6.050731, 5.75233, 7.684702], [4.504954, 5.600728, 9.762037], [1.70401, 2.469446, 7.693281], [0.234955, 2.222291, 9.812426], [5.674004, 8.479809, 7.520884], [4.06709, 8.23964, 9.833791]]}, "relaxed_by_dft_angstrom": {"symbols": ["Ru", "Ru", "Ru", "Ru", "Ru", "Ru", "Ru", "Ru", "Ru", "Ru", "Ru", "Ru", "Ru", "Ru", "Ru", "Ru", "Ru", "Ru", "Ru", "Ru", "Ru", "Ru", "Ru", "Ru", "Ru", "Ru", "Ru", "Ru", "Ru", "Ru", "Ru", "Ru", "Ru", "Ru", "Ru", "Ru", "Ru", "Ru", "Ru", "Ru", "Ru", "Ru", "Ru", "Ru", "Ru", "Ru", "Ru", "Ru", "Ru", "Ru", "Ru", "Ru", "Ru", "Ru", "Ru", "Ru", "Ru", "Ru", "Ru", "Ru", "Ru", "Ru", "Ru", "Ru", "Ru", "Ru", "Ru", "Ru", "Ru", "Ru", "Ru", "Ru", "Ru", "Ru", "Ru", "Ru", "Ru", "Ru", "Ru", "Ru", "Ru", "Ru", "Y", "Ru"], "cell": [[6.75925, 2.341473, 0.0], [1.35185, 7.024419, 0.0], [0.225308, 2.809767, 25.827049]], "positions": [[1.029775, 3.142796, 22.629456], [6.401705, 4.703107, 20.584392], [2.398262, 5.482775, 22.625925], [1.092722, 4.677054, 20.530435], [3.756963, 7.826364, 22.665145], [2.416297, 7.070368, 20.581393], [5.091614, 10.149587, 22.626904], [3.726003, 9.430738, 20.527466], [5.078263, 5.488951, 22.661891], [3.699561, 4.654039, 20.535134], [6.442879, 7.802571, 22.660194], [5.09178, 7.034586, 20.521094], [7.79665, 10.161648, 22.633542], [6.461257, 9.338658, 20.581012], [0.81141, 0.333283, 1.072777], [7.792846, 11.727728, 24.756619], [2.170187, 2.676124, 1.070441], [1.042816, 4.700941, 24.746138], [3.513696, 5.014155, 1.073697], [2.393783, 7.04333, 24.759167], [4.868706, 7.36094, 1.063848], [3.736483, 9.386968, 24.742466], [4.871033, 2.673975, 1.081744], [3.738831, 4.694148, 24.750021], [6.227885, 5.008677, 1.071205], [5.092486, 7.039018, 24.752978], [7.568777, 7.354393, 1.058065], [6.447238, 9.37733, 24.757682], [2.144373, 7.373233, 5.287855], [7.578692, 8.915026, 3.193099], [2.193931, 2.6882, 5.292943], [0.826284, 1.892425, 3.196246], [3.480245, 5.053188, 5.314132], [2.15981, 4.242395, 3.196992], [4.8323, 7.283868, 5.198364], [3.510822, 6.58157, 3.135072], [4.906555, 2.775362, 5.229599], [3.515925, 1.896243, 3.185832], [6.212894, 4.984636, 5.276976], [4.855132, 4.251208, 3.166534], [7.515379, 7.362658, 5.262546], [6.226762, 6.561933, 3.162903], [1.415083, 5.111498, 16.134374], [6.573983, 7.255977, 18.269422], [3.915363, 4.140105, 16.138196], [2.38287, 3.906042, 18.273796], [7.791208, 10.141868, 16.1649], [6.234944, 9.966419, 18.215089], [3.536314, 6.790464, 16.170713], [1.968149, 6.548687, 18.215874], [6.063397, 5.799261, 16.175831], [4.544135, 5.621709, 18.263782], [3.174609, 9.483433, 16.137729], [0.300703, 2.219422, 18.21366], [5.657871, 8.480499, 16.156553], [4.143313, 8.198647, 18.270307], [1.435274, 5.12171, 11.898554], [6.625971, 7.247136, 14.048303], [3.933199, 4.134286, 11.894382], [2.386079, 3.899203, 14.032105], [7.800675, 10.131882, 11.924119], [6.241672, 9.925498, 14.044642], [3.528911, 6.78306, 11.896794], [1.993541, 6.566505, 14.033878], [6.040084, 5.790682, 11.917133], [4.50847, 5.578785, 14.043198], [1.796543, 2.454824, 11.910775], [0.262522, 2.224238, 14.046437], [5.660137, 8.466356, 11.880382], [4.118871, 8.238431, 14.050429], [1.560757, 5.087502, 7.649004], [6.659789, 7.223077, 9.842762], [3.939647, 4.18174, 7.67387], [2.413056, 3.875105, 9.77107], [7.85986, 10.218943, 7.624571], [4.917462, 2.906756, 9.846593], [3.480786, 6.70648, 7.5543], [1.975919, 6.569838, 9.73557], [6.062319, 5.737087, 7.692039], [4.507533, 5.600462, 9.757186], [1.713195, 2.465979, 7.711763], [0.23874, 2.216122, 9.819181], [5.669309, 8.466945, 7.507751], [4.079889, 8.232447, 9.835117]]}}], "run_times": ["r²SCAN lattice constants in the DFT code (2 atoms): 54 s on 16 vCPUs (Intel Xeon).", "r²SCAN equation of state in the DFT code (2 atoms): 19 s on 16 vCPUs (AMD EPYC).", "vibrations with the learned potential PET-OMat (96 atoms): 56 s on 16 vCPUs (AMD EPYC).", "search for sites, and vibrations, with the learned potential PET-OMat, 4 runs (80 to 96 atoms): 66 to 196 s each on 16 vCPUs (Intel Xeon).", "r²SCAN relaxation, 11 runs (80 to 96 atoms): 39 to 1,136 s each on 16 vCPUs (AMD EPYC, Intel Xeon).", "search for the boundary's structure with the learned potential PET-OMat, 3 runs (80 to 88 atoms): 65 to 67 s each on 16 vCPUs (AMD EPYC)."]}